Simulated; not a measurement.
{"material": "N in Ti at 800 K", "family": "solutes at the grain boundaries of liners, plugs and other chip metals", "design": {"metal": "Ti", "solute": "N", "kelvin": 800}, "subject": "A solute's segregation to high-angle grain boundaries of a metal", "method": "The DFT code: r²SCAN with PAW at 420 eV and Gaussian smearing of 0.2 eV, extrapolated to none, with spin where the host is Co, and a starting spin on solutes that may keep one. One solute lies in a crystal of 96 to 128 atoms, or at one of three high-angle boundaries in a periodic bicrystal of 80 to 112. The learned potential PET-OMat (or PET-MAD, for Ti, and for O and F in Co, Mo and W) picks up to four sites at each, and DFT relaxes them. The boundaries' widths, the harmonic vibrations and the thermal expansion come from such a potential. White and Coghlan's isotherm combines the sites. Each energy is corrected, from DFT's stress, for the strain that the cell would release if the grain could swell or the boundary widen. The boundary's stiffness is the potential's.", "check_against_measurements": {"summary": "No usable free energy of one solute was found measured in any of these metals, so the checks are on others. On fourteen pairs in Cu, Ni, Al, Pt and Nb, the change between two solutes was 0.28 eV off, against 0.46 for predicting no change, and on ten in Fe it was 0.55 against 0.35, mostly since P and S were 1.1 and 0.7 eV too strong, with nearly every large change in the right direction. The measured values were about 0.6 of ours, so the error grows with the strength. Four pairs in hcp metals were checked, which is too few for a verdict. Ca and Y in Mg (−0.37 and −0.25 eV) were near the −0.32 and −0.27 that we derived from single boundaries' profiles (Mouhib 2024, whose own value from the peak is about −0.16, and Robson 2016). Co and Cr in Zr were too strong by 1.2 and 0.5 eV, against tracer diffusion's −0.07 and 0 (Corvalán Moya 2007), and the cause is unchecked. In an as-grown Ru film, which needn't be at equilibrium, one impurity that segregates in our calculation wasn't enriched at the boundaries (Wang and co-workers). Nothing checks the deepest site or the added volume, and the clean boundaries' energies, which the reports print, failed a check against hot metals, by threefold in W and Mo.", "properties": {"free energy of segregation to the boundaries": {"bar": "unchecked", "least_change_taken_as_resolved": "0.7 eV"}}, "failed": {"a clean boundary's energy": "an error in a change of 0.60 in the logarithm, against a bar of 0.30 and 0.50 for predicting no change"}}, "limits": "Three ordered boundaries stand for a polycrystal's. The sites fill independently, so solutes neither attract nor repel one another, beyond their own images 5 to 10 Å away. Whether the solute would dissolve or precipitate isn't tested. A site is set aside if the boundary rebuilds around it and stays so without the solute. In the small cell one grain can slide about 1 Å towards a solute. Such sites are kept, and their number is rough. A solute with no preference comes out near −0.05 eV, since the sites that are counted can make several monolayers. The boundaries in Ti, hcp Co and Au include twins or other boundaries of low energy, since some that are more general rebuild in the potential. r²SCAN in the DFT code gives hcp Co a fault of −75 mJ/m², against a measured 27 (Korner 1983), and magnetises Pd, which is held nonmagnetic here. The causes are unchecked. A solute with spin starts from one state in each cell, and no lower one is sought. In test cells of non-magnetic metals, of which only Cu's had a grain boundary, other starts lowered none by more than 0.13 eV, except Co in Au (0.7 eV). At the twist boundaries of Ti and hcp Co, the k-mesh lacks some of the cell's symmetry along its long axis, which the DFT code may warn of. The effect wasn't measured.", "values": [{"property": "volume that one dissolved atom adds", "value": 4.468, "unit": "Å³"}, {"property": "free energy of segregation to the boundaries", "value": -0.088, "unit": "eV"}, {"property": "segregation energy at the deepest site that was calculated", "value": -0.057, "unit": "eV"}], "free_energy_of_segregation_eV_by_kelvin": {"400": -0.059, "500": -0.066, "600": -0.073, "700": -0.081, "800": -0.088, "900": -0.096}, "report": "Ti is hcp here, with a = 2.935 Å, c = 4.637 Å and a bulk modulus of 118 GPa.\nIn the grain, N (interstitial, 6 neighbours at 2.06 Å and the next at 3.61) changes the volume by +4.47 Å³, or +26% of one Ti atom's. The learned potential PET-MAD relaxed that cell, and r²SCAN relaxed it further.\nThe energy to move one N from the grain to each site, without vibrations, so that a negative one attracts it. The learned potential PET-MAD picked and first relaxed these sites, and r²SCAN in the DFT code relaxed them further wherever its forces asked for that. A site's number names a place in that clean boundary, and is the same for every solute in this metal. Its count can take in other sites that are nearly alike.\n  Σ13(31-40) tilt, clean 0.84 J/m² at 0 K:\n    +0.01 eV, counted as 5.1 sites/nm² (interstitial, 6 neighbours at 2.04–2.06 Å and the next at 3.59)\n    +0.11 eV, counted as 3.1 sites/nm² (interstitial, 6 neighbours at 2.04–2.07 Å and the next at 3.55)\n    +0.14 eV, counted as 2.0 sites/nm² (interstitial, with like sites only 2.89 Å apart, 6 neighbours at 2.04–2.09 Å and the next at 3.48)\n  (10-11) twin, clean 0.12 J/m² at 0 K:\n    -0.06 eV, counted as 6.4 sites/nm² (interstitial, with like sites only 2.94 Å apart, 6 neighbours at 2.03–2.07 Å and the next at 3.66)\n    -0.03 eV, counted as 6.4 sites/nm² (interstitial, with like sites only 2.94 Å apart, 6 neighbours at 2.04–2.08 Å and the next at 3.51)\n    -0.02 eV, counted as 48.3 sites/nm² (interstitial, with like sites only 2.89 Å apart, 6 neighbours at 2.05–2.06 Å and the next at 3.61)\n    Sites set aside, since the metal stayed rebuilt in the potential once the solute was gone: 1.\n  Σ7(0001) twist, clean 0.39 J/m² at 0 K:\n    -0.05 eV, counted as 32.6 sites/nm² (interstitial, 6 neighbours at 2.05–2.07 Å and the next at 3.62)\n    -0.03 eV, counted as 7.7 sites/nm² (interstitial, 6 neighbours at 2.06 Å and the next at 3.61)\n    +0.07 eV, counted as 3.8 sites/nm² (interstitial, 6 neighbours at 2.06 Å and the next at 3.54)\n    Sites set aside, since the metal stayed rebuilt in the potential once the solute was gone: 1.\nTo the three boundaries together, at 800 K and a quarter of a monolayer, the free energy of segregation is -0.09 eV. It would be -0.11 without the vibrations and thermal expansion, which are the learned potential's, on the structures that it relaxed.", "cells": [{"cell": "clean grain", "k_mesh": [5, 5, 4], "energy_eV": -240419.26746947475, "stress_GPa": [[-0.0823, -0.0, 0.0], [-0.0, -0.0823, 0.0], [0.0, 0.0, -0.0944]], "total_site_moment_bohr_magnetons": 0.0, "start_made_by": "the ideal lattice", "start_angstrom": {"symbols": ["Ti", "Ti", "Ti", "Ti", "Ti", "Ti", "Ti", "Ti", "Ti", "Ti", "Ti", "Ti", "Ti", "Ti", "Ti", "Ti", "Ti", "Ti", "Ti", "Ti", "Ti", "Ti", "Ti", "Ti", "Ti", "Ti", "Ti", "Ti", "Ti", "Ti", "Ti", "Ti", "Ti", "Ti", "Ti", "Ti", "Ti", "Ti", "Ti", "Ti", "Ti", "Ti", "Ti", "Ti", "Ti", "Ti", "Ti", "Ti", "Ti", "Ti", "Ti", "Ti", "Ti", "Ti", "Ti", "Ti", "Ti", "Ti", "Ti", "Ti", "Ti", "Ti", "Ti", "Ti", "Ti", "Ti", "Ti", "Ti", "Ti", "Ti", "Ti", "Ti", "Ti", "Ti", "Ti", "Ti", "Ti", "Ti", "Ti", "Ti", "Ti", "Ti", "Ti", "Ti", "Ti", "Ti", "Ti", "Ti", "Ti", "Ti", "Ti", "Ti", "Ti", "Ti", "Ti", "Ti"], "cell": [[11.7404, 0.0, 0.0], [-5.8702, 10.167485, 0.0], [0.0, 0.0, 13.9107]], "positions": [[0.0, 0.0, 0.0], [0.0, 1.694581, 2.31845], [0.0, 0.0, 4.6369], [0.0, 1.694581, 6.95535], [0.0, 0.0, 9.2738], [0.0, 1.694581, 11.59225], [-1.46755, 2.541871, 0.0], [-1.46755, 4.236452, 2.31845], [-1.46755, 2.541871, 4.6369], [-1.46755, 4.236452, 6.95535], [-1.46755, 2.541871, 9.2738], [-1.46755, 4.236452, 11.59225], [-2.9351, 5.083742, 0.0], [-2.9351, 6.778323, 2.31845], [-2.9351, 5.083742, 4.6369], [-2.9351, 6.778323, 6.95535], [-2.9351, 5.083742, 9.2738], [-2.9351, 6.778323, 11.59225], [-4.40265, 7.625613, 0.0], [-4.40265, 9.320194, 2.31845], [-4.40265, 7.625613, 4.6369], [-4.40265, 9.320194, 6.95535], [-4.40265, 7.625613, 9.2738], [-4.40265, 9.320194, 11.59225], [2.9351, 0.0, 0.0], [2.9351, 1.694581, 2.31845], [2.9351, 0.0, 4.6369], [2.9351, 1.694581, 6.95535], [2.9351, 0.0, 9.2738], [2.9351, 1.694581, 11.59225], [1.46755, 2.541871, 0.0], [1.46755, 4.236452, 2.31845], [1.46755, 2.541871, 4.6369], [1.46755, 4.236452, 6.95535], [1.46755, 2.541871, 9.2738], [1.46755, 4.236452, 11.59225], [0.0, 5.083742, 0.0], [0.0, 6.778323, 2.31845], [0.0, 5.083742, 4.6369], [0.0, 6.778323, 6.95535], [0.0, 5.083742, 9.2738], [0.0, 6.778323, 11.59225], [-1.46755, 7.625613, 0.0], [-1.46755, 9.320194, 2.31845], [-1.46755, 7.625613, 4.6369], [-1.46755, 9.320194, 6.95535], [-1.46755, 7.625613, 9.2738], [-1.46755, 9.320194, 11.59225], [5.8702, 0.0, 0.0], [5.8702, 1.694581, 2.31845], [5.8702, 0.0, 4.6369], [5.8702, 1.694581, 6.95535], [5.8702, 0.0, 9.2738], [5.8702, 1.694581, 11.59225], [4.40265, 2.541871, 0.0], [4.40265, 4.236452, 2.31845], [4.40265, 2.541871, 4.6369], [4.40265, 4.236452, 6.95535], [4.40265, 2.541871, 9.2738], [4.40265, 4.236452, 11.59225], [2.9351, 5.083742, 0.0], [2.9351, 6.778323, 2.31845], [2.9351, 5.083742, 4.6369], [2.9351, 6.778323, 6.95535], [2.9351, 5.083742, 9.2738], [2.9351, 6.778323, 11.59225], [1.46755, 7.625613, 0.0], [1.46755, 9.320194, 2.31845], [1.46755, 7.625613, 4.6369], [1.46755, 9.320194, 6.95535], [1.46755, 7.625613, 9.2738], [1.46755, 9.320194, 11.59225], [8.8053, 0.0, 0.0], [8.8053, 1.694581, 2.31845], [8.8053, 0.0, 4.6369], [8.8053, 1.694581, 6.95535], [8.8053, 0.0, 9.2738], [8.8053, 1.694581, 11.59225], [7.33775, 2.541871, 0.0], [7.33775, 4.236452, 2.31845], [7.33775, 2.541871, 4.6369], [7.33775, 4.236452, 6.95535], [7.33775, 2.541871, 9.2738], [7.33775, 4.236452, 11.59225], [5.8702, 5.083742, 0.0], [5.8702, 6.778323, 2.31845], [5.8702, 5.083742, 4.6369], [5.8702, 6.778323, 6.95535], [5.8702, 5.083742, 9.2738], [5.8702, 6.778323, 11.59225], [4.40265, 7.625613, 0.0], [4.40265, 9.320194, 2.31845], [4.40265, 7.625613, 4.6369], [4.40265, 9.320194, 6.95535], [4.40265, 7.625613, 9.2738], [4.40265, 9.320194, 11.59225]]}, "relaxed_by_dft_angstrom": {"symbols": ["Ti", "Ti", "Ti", "Ti", "Ti", "Ti", "Ti", "Ti", "Ti", "Ti", "Ti", "Ti", "Ti", "Ti", "Ti", "Ti", "Ti", "Ti", "Ti", "Ti", "Ti", "Ti", "Ti", "Ti", "Ti", "Ti", "Ti", "Ti", "Ti", "Ti", "Ti", "Ti", "Ti", "Ti", "Ti", "Ti", "Ti", "Ti", "Ti", "Ti", "Ti", "Ti", "Ti", "Ti", "Ti", "Ti", "Ti", "Ti", "Ti", "Ti", "Ti", "Ti", "Ti", "Ti", "Ti", "Ti", "Ti", "Ti", "Ti", "Ti", "Ti", "Ti", "Ti", "Ti", "Ti", "Ti", "Ti", "Ti", "Ti", "Ti", "Ti", "Ti", "Ti", "Ti", "Ti", "Ti", "Ti", "Ti", "Ti", "Ti", "Ti", "Ti", "Ti", "Ti", "Ti", "Ti", "Ti", "Ti", "Ti", "Ti", "Ti", "Ti", "Ti", "Ti", "Ti", "Ti"], "cell": [[11.7404, 0.0, 0.0], [-5.8702, 10.167485, 0.0], [0.0, 0.0, 13.9107]], "positions": [[-0.0, -0.0, -0.0], [0.0, 1.694581, 2.31845], [-0.0, -0.0, 4.6369], [0.0, 1.694581, 6.95535], [-0.0, -0.0, 9.2738], [0.0, 1.694581, 11.59225], [-1.46755, 2.541871, -0.0], [-1.46755, 4.236452, 2.31845], [-1.46755, 2.541871, 4.6369], [-1.46755, 4.236452, 6.95535], [-1.46755, 2.541871, 9.2738], [-1.46755, 4.236452, 11.59225], [-2.9351, 5.083742, -0.0], [-2.9351, 6.778323, 2.31845], [-2.9351, 5.083742, 4.6369], [-2.9351, 6.778323, 6.95535], [-2.9351, 5.083742, 9.2738], [-2.9351, 6.778323, 11.59225], [-4.40265, 7.625613, -0.0], [-4.40265, 9.320194, 2.31845], [-4.40265, 7.625613, 4.6369], [-4.40265, 9.320194, 6.95535], [-4.40265, 7.625613, 9.2738], [-4.40265, 9.320194, 11.59225], [2.9351, -0.0, -0.0], [2.9351, 1.694581, 2.31845], [2.9351, -0.0, 4.6369], [2.9351, 1.694581, 6.95535], [2.9351, -0.0, 9.2738], [2.9351, 1.694581, 11.59225], [1.46755, 2.541871, -0.0], [1.46755, 4.236452, 2.31845], [1.46755, 2.541871, 4.6369], [1.46755, 4.236452, 6.95535], [1.46755, 2.541871, 9.2738], [1.46755, 4.236452, 11.59225], [-0.0, 5.083742, -0.0], [-0.0, 6.778323, 2.31845], [-0.0, 5.083742, 4.6369], [-0.0, 6.778323, 6.95535], [-0.0, 5.083742, 9.2738], [-0.0, 6.778323, 11.59225], [-1.46755, 7.625613, -0.0], [-1.46755, 9.320194, 2.31845], [-1.46755, 7.625613, 4.6369], [-1.46755, 9.320194, 6.95535], [-1.46755, 7.625613, 9.2738], [-1.46755, 9.320194, 11.59225], [5.8702, -0.0, -0.0], [5.8702, 1.694581, 2.31845], [5.8702, -0.0, 4.6369], [5.8702, 1.694581, 6.95535], [5.8702, -0.0, 9.2738], [5.8702, 1.694581, 11.59225], [4.40265, 2.541871, -0.0], [4.40265, 4.236452, 2.31845], [4.40265, 2.541871, 4.6369], [4.40265, 4.236452, 6.95535], [4.40265, 2.541871, 9.2738], [4.40265, 4.236452, 11.59225], [2.9351, 5.083742, -0.0], [2.9351, 6.778323, 2.31845], [2.9351, 5.083742, 4.6369], [2.9351, 6.778323, 6.95535], [2.9351, 5.083742, 9.2738], [2.9351, 6.778323, 11.59225], [1.46755, 7.625613, -0.0], [1.46755, 9.320194, 2.31845], [1.46755, 7.625613, 4.6369], [1.46755, 9.320194, 6.95535], [1.46755, 7.625613, 9.2738], [1.46755, 9.320194, 11.59225], [8.8053, -0.0, -0.0], [8.8053, 1.694581, 2.31845], [8.8053, -0.0, 4.6369], [8.8053, 1.694581, 6.95535], [8.8053, -0.0, 9.2738], [8.8053, 1.694581, 11.59225], [7.33775, 2.541871, -0.0], [7.33775, 4.236452, 2.31845], [7.33775, 2.541871, 4.6369], [7.33775, 4.236452, 6.95535], [7.33775, 2.541871, 9.2738], [7.33775, 4.236452, 11.59225], [5.8702, 5.083742, -0.0], [5.8702, 6.778323, 2.31845], [5.8702, 5.083742, 4.6369], [5.8702, 6.778323, 6.95535], [5.8702, 5.083742, 9.2738], [5.8702, 6.778323, 11.59225], [4.40265, 7.625613, -0.0], [4.40265, 9.320194, 2.31845], [4.40265, 7.625613, 4.6369], [4.40265, 9.320194, 6.95535], [4.40265, 7.625613, 9.2738], [4.40265, 9.320194, 11.59225]]}}, {"cell": "grain with one N", "site": "interstitial, 6 neighbours at 2.06 Å and the next at 3.61", "energy_from_the_grain_eV": 0.0, "k_mesh": [5, 5, 4], "energy_eV": -240808.35373419104, "stress_GPa": [[-0.343, 0.0, -0.0], [0.0, -0.343, 0.0], [-0.0, 0.0, -0.5215]], "total_site_moment_bohr_magnetons": 0.0, "start_made_by": "relaxation in the learned potential PET-MAD", "start_angstrom": {"symbols": ["Ti", "Ti", "Ti", "Ti", "Ti", "Ti", "Ti", "Ti", "Ti", "Ti", "Ti", "Ti", "Ti", "Ti", "Ti", "Ti", "Ti", "Ti", "Ti", "Ti", "Ti", "Ti", "Ti", "Ti", "Ti", "Ti", "Ti", "Ti", "Ti", "Ti", "Ti", "Ti", "Ti", "Ti", "Ti", "Ti", "Ti", "Ti", "Ti", "Ti", "Ti", "Ti", "Ti", "Ti", "Ti", "Ti", "Ti", "Ti", "Ti", "Ti", "Ti", "Ti", "Ti", "Ti", "Ti", "Ti", "Ti", "Ti", "Ti", "Ti", "Ti", "Ti", "Ti", "Ti", "Ti", "Ti", "Ti", "Ti", "Ti", "Ti", "Ti", "Ti", "Ti", "Ti", "Ti", "Ti", "Ti", "Ti", "Ti", "Ti", "Ti", "Ti", "Ti", "Ti", "Ti", "Ti", "Ti", "Ti", "Ti", "Ti", "Ti", "Ti", "Ti", "Ti", "Ti", "Ti", "N"], "cell": [[11.7404, 0.0, 0.0], [-5.8702, 10.167485, 0.0], [0.0, 0.0, 13.9107]], "positions": [[0.020055, 0.015194, -0.037158], [0.020055, 1.687165, 2.365119], [-0.00716, -0.000518, 4.646627], [-0.000745, 1.699174, 6.970033], [-0.000745, 0.003186, 9.268628], [-0.00716, 1.702877, 11.592034], [-1.489898, 2.558937, -0.00924], [-1.461616, 4.235838, 2.327449], [-1.474854, 2.550251, 4.652956], [-1.464579, 4.242301, 6.962164], [-1.473057, 2.549214, 9.275575], [-1.464083, 4.243577, 11.597245], [-2.928625, 5.091096, 0.011515], [-2.935797, 6.789193, 2.327449], [-2.936993, 5.086265, 4.643655], [-2.931681, 6.783396, 6.962164], [-2.937032, 5.086243, 9.279486], [-2.930327, 6.783187, 11.597245], [-4.402176, 7.603151, -0.00924], [-4.402176, 9.346694, 2.365119], [-4.402176, 7.620522, 4.652956], [-4.402176, 9.322677, 6.970033], [-4.402176, 7.622597, 9.275575], [-4.402176, 9.315269, 11.592034], [2.915993, 0.015194, -0.037158], [2.915993, 1.687165, 2.365119], [2.943207, -0.000518, 4.646627], [2.936793, 1.699174, 6.970033], [2.936793, 0.003186, 9.268628], [2.943207, 1.702877, 11.592034], [1.468024, 2.52315, -0.037158], [1.468024, 4.266693, 2.337202], [1.468024, 2.554575, 4.646627], [1.468024, 4.247248, 6.963086], [1.468024, 2.547168, 9.268628], [1.468024, 4.249323, 11.585706], [0.001644, 5.080652, 0.000512], [-0.005527, 6.778748, 2.316447], [-0.003825, 5.086658, 4.641417], [0.00288, 6.783602, 6.959176], [-0.002472, 5.086448, 9.276498], [0.002841, 6.783579, 11.595006], [-1.472536, 7.634007, 0.000512], [-1.444255, 9.310908, 2.337202], [-1.470069, 7.626267, 4.641417], [-1.461095, 9.320631, 6.963086], [-1.469574, 7.627544, 9.276498], [-1.459298, 9.319593, 11.585706], [5.864044, 0.006366, 0.000512], [5.864044, 1.695994, 2.327449], [5.87198, 0.008099, 4.641417], [5.871122, 1.695328, 6.962164], [5.871122, 0.007032, 9.276498], [5.87198, 1.69426, 11.597245], [4.425945, 2.558937, -0.00924], [4.397664, 4.235838, 2.327449], [4.410902, 2.550251, 4.652956], [4.400626, 4.242301, 6.962164], [4.409105, 2.549214, 9.275575], [4.400131, 4.243577, 11.597245], [2.934403, 5.080652, 0.000512], [2.941575, 6.778748, 2.316447], [2.939873, 5.086658, 4.641417], [2.933168, 6.783602, 6.959176], [2.938519, 5.086448, 9.276498], [2.933207, 6.783579, 11.595006], [1.468024, 7.629503, 0.007367], [1.468024, 9.331013, 2.316447], [1.468024, 7.629503, 4.63381], [1.468024, 9.321306, 6.959176], [1.468024, 7.629503, 9.278328], [1.468024, 9.321351, 11.595006], [8.812404, 0.006366, 0.000512], [8.812404, 1.695994, 2.327449], [8.804468, 0.008099, 4.641417], [8.805326, 1.695328, 6.962164], [8.805326, 0.007032, 9.276498], [8.804468, 1.69426, 11.597245], [7.338224, 2.538831, 0.011515], [7.338224, 4.240341, 2.320595], [7.338224, 2.548494, 4.643655], [7.338224, 4.240341, 6.960333], [7.338224, 2.548539, 9.279486], [7.338224, 4.240341, 11.604852], [5.864673, 5.091096, 0.011515], [5.871844, 6.789193, 2.327449], [5.873041, 5.086265, 4.643655], [5.867728, 6.783396, 6.962164], [5.87308, 5.086243, 9.279486], [5.866375, 6.783187, 11.597245], [4.408584, 7.634007, 0.000512], [4.380302, 9.310908, 2.337202], [4.406117, 7.626267, 4.641417], [4.397143, 9.320631, 6.963086], [4.405621, 7.627544, 9.276498], [4.395346, 9.319593, 11.585706], [1.468024, 0.85118, 1.163981]]}, "relaxed_by_dft_angstrom": {"symbols": ["Ti", "Ti", "Ti", "Ti", "Ti", "Ti", "Ti", "Ti", "Ti", "Ti", "Ti", "Ti", "Ti", "Ti", "Ti", "Ti", "Ti", "Ti", "Ti", "Ti", "Ti", "Ti", "Ti", "Ti", "Ti", "Ti", "Ti", "Ti", "Ti", "Ti", "Ti", "Ti", "Ti", "Ti", "Ti", "Ti", "Ti", "Ti", "Ti", "Ti", "Ti", "Ti", "Ti", "Ti", "Ti", "Ti", "Ti", "Ti", "Ti", "Ti", "Ti", "Ti", "Ti", "Ti", "Ti", "Ti", "Ti", "Ti", "Ti", "Ti", "Ti", "Ti", "Ti", "Ti", "Ti", "Ti", "Ti", "Ti", "Ti", "Ti", "Ti", "Ti", "Ti", "Ti", "Ti", "Ti", "Ti", "Ti", "Ti", "Ti", "Ti", "Ti", "Ti", "Ti", "Ti", "Ti", "Ti", "Ti", "Ti", "Ti", "Ti", "Ti", "Ti", "Ti", "Ti", "Ti", "N"], "cell": [[11.7404, 0.0, 0.0], [-5.8702, 10.167485, 0.0], [0.0, 0.0, 13.9107]], "positions": [[0.013489, 0.011403, -0.020539], [0.013489, 1.690956, 2.348501], [-0.012723, -0.00373, 4.643266], [0.000153, 1.698656, 6.96365], [0.000153, 0.003704, 9.275011], [-0.012723, 1.70609, 11.595395], [-1.484031, 2.55555, -0.031152], [-1.469896, 4.240636, 2.328106], [-1.473384, 2.549402, 4.641663], [-1.468978, 4.242185, 6.960187], [-1.464707, 2.544393, 9.265436], [-1.470179, 4.244896, 11.585004], [-2.93263, 5.088784, 0.003072], [-2.935781, 6.779623, 2.328106], [-2.937988, 5.085691, 4.642243], [-2.93398, 6.779644, 6.960187], [-2.937804, 5.085797, 9.272506], [-2.932233, 6.777248, 11.585004], [-4.402176, 7.609925, -0.031152], [-4.402176, 9.339112, 2.348501], [-4.402176, 7.622219, 4.641663], [-4.402176, 9.323713, 6.96365], [-4.402176, 7.632239, 9.265436], [-4.402176, 9.308845, 11.595395], [2.922559, 0.011403, -0.020539], [2.922559, 1.690956, 2.348501], [2.948771, -0.00373, 4.643266], [2.935895, 1.698656, 6.96365], [2.935895, 0.003704, 9.275011], [2.948771, 1.70609, 11.595395], [1.468024, 2.530732, -0.020539], [1.468024, 4.259919, 2.359114], [1.468024, 2.560999, 4.643266], [1.468024, 4.237606, 6.973225], [1.468024, 2.546132, 9.275011], [1.468024, 4.247625, 11.596999], [0.001629, 5.090221, -0.000144], [-0.001522, 6.78106, 2.32489], [-0.001919, 5.092597, 4.653657], [0.003652, 6.784047, 6.966156], [-0.000172, 5.090201, 9.278474], [0.003836, 6.784154, 11.596419], [-1.464256, 7.629209, -0.000144], [-1.450121, 9.314295, 2.359114], [-1.463973, 7.624948, 4.653657], [-1.469445, 9.325452, 6.973225], [-1.465174, 7.627659, 9.278474], [-1.460768, 9.320442, 11.596999], [5.872339, 0.001595, -0.000144], [5.872339, 1.700765, 2.328106], [5.87617, 0.003479, 4.653657], [5.873221, 1.699195, 6.960187], [5.873221, 0.003164, 9.278474], [5.87617, 1.69888, 11.585004], [4.420079, 2.55555, -0.031152], [4.405944, 4.240636, 2.328106], [4.409432, 2.549402, 4.641663], [4.405026, 4.242185, 6.960187], [4.400755, 2.544393, 9.265436], [4.406227, 4.244896, 11.585004], [2.934419, 5.090221, -0.000144], [2.93757, 6.78106, 2.32489], [2.937967, 5.092597, 4.653657], [2.932396, 6.784047, 6.966156], [2.93622, 5.090201, 9.278474], [2.932212, 6.784154, 11.596419], [1.468024, 7.629503, 0.005004], [1.468024, 9.326389, 2.32489], [1.468024, 7.629503, 4.631942], [1.468024, 9.320414, 6.966156], [1.468024, 7.629503, 9.278953], [1.468024, 9.320202, 11.596419], [8.804109, 0.001595, -0.000144], [8.804109, 1.700765, 2.328106], [8.800278, 0.003479, 4.653657], [8.803226, 1.699195, 6.960187], [8.803226, 0.003164, 9.278474], [8.800278, 1.69888, 11.585004], [7.338224, 2.543456, 0.003072], [7.338224, 4.240341, 2.322958], [7.338224, 2.549642, 4.642243], [7.338224, 4.240341, 6.959709], [7.338224, 2.54943, 9.272506], [7.338224, 4.240341, 11.60672], [5.868678, 5.088784, 0.003072], [5.871829, 6.779623, 2.328106], [5.874036, 5.085691, 4.642243], [5.870028, 6.779644, 6.960187], [5.873852, 5.085797, 9.272506], [5.868281, 6.777248, 11.585004], [4.400304, 7.629209, -0.000144], [4.386169, 9.314295, 2.359114], [4.400021, 7.624948, 4.653657], [4.405493, 9.325452, 6.973225], [4.401222, 7.627659, 9.278474], [4.396816, 9.320442, 11.596999], [1.468024, 0.85118, 1.163981]]}}, {"cell": "clean Σ13(31-40) tilt boundary", "k_mesh": [4, 3, 2], "energy_eV": -280478.9120762817, "stress_GPa": [[-3.136, -0.0759, -0.1435], [-0.0759, -0.3206, -0.0244], [-0.1435, -0.0244, -0.8672]], "total_site_moment_bohr_magnetons": 0.0, "start_made_by": "relaxation in the learned potential PET-MAD", "start_angstrom": {"symbols": ["Ti", "Ti", "Ti", "Ti", "Ti", "Ti", "Ti", "Ti", "Ti", "Ti", "Ti", "Ti", "Ti", "Ti", "Ti", "Ti", "Ti", "Ti", "Ti", "Ti", "Ti", "Ti", "Ti", "Ti", "Ti", "Ti", "Ti", "Ti", "Ti", "Ti", "Ti", "Ti", "Ti", "Ti", "Ti", "Ti", "Ti", "Ti", "Ti", "Ti", "Ti", "Ti", "Ti", "Ti", "Ti", "Ti", "Ti", "Ti", "Ti", "Ti", "Ti", "Ti", "Ti", "Ti", "Ti", "Ti", "Ti", "Ti", "Ti", "Ti", "Ti", "Ti", "Ti", "Ti", "Ti", "Ti", "Ti", "Ti", "Ti", "Ti", "Ti", "Ti", "Ti", "Ti", "Ti", "Ti", "Ti", "Ti", "Ti", "Ti", "Ti", "Ti", "Ti", "Ti", "Ti", "Ti", "Ti", "Ti", "Ti", "Ti", "Ti", "Ti", "Ti", "Ti", "Ti", "Ti", "Ti", "Ti", "Ti", "Ti", "Ti", "Ti", "Ti", "Ti", "Ti", "Ti", "Ti", "Ti", "Ti", "Ti", "Ti", "Ti"], "cell": [[9.2738, 0.0, 0.0], [0.0, 10.582654, 0.0], [2.086605, -4.938572, 19.524311]], "positions": [[8.28454, 0.054344, 15.128377], [10.50137, 6.194177, 14.885966], [7.538523, 2.852863, 15.818952], [10.363365, -1.494287, 15.483573], [8.005874, 5.680644, 16.382661], [10.213457, 1.228113, 16.4364], [7.984972, -2.030272, 17.153544], [10.044853, 4.093215, 16.814181], [7.900077, 0.761094, 18.014877], [10.309619, -3.689929, 17.655989], [7.80404, 3.67524, 18.53224], [10.24223, -0.876169, 18.376243], [7.956606, -4.107916, 19.294708], [10.191912, 2.090138, 19.084585], [1.199149, 3.616692, 0.462917], [3.434455, 9.814746, 0.252795], [1.148831, 6.582999, 1.17126], [3.587021, 2.03159, 1.015263], [1.081442, 9.396759, 1.891513], [3.490984, 4.945736, 1.532626], [1.346208, 1.613615, 2.733321], [3.40609, 7.737102, 2.393959], [1.177604, 4.478717, 3.111103], [3.385187, 0.026186, 3.164842], [1.027696, 7.201117, 4.06393], [3.852539, 2.853967, 3.72855], [0.889691, -0.487348, 4.661536], [3.106521, 5.652486, 4.419126], [9.22433, 2.667513, 14.161333], [3.19349, -2.632634, 14.402546], [8.777668, 5.357126, 13.477312], [1.925109, 0.89383, 13.749151], [9.54044, -2.452385, 12.815077], [2.073404, 3.833525, 13.125368], [9.078475, 0.382243, 12.218897], [2.203842, 6.518549, 12.106542], [9.113709, 3.333952, 11.418415], [2.378839, -1.214925, 11.834881], [9.151986, 6.068601, 10.530876], [2.144233, 1.670867, 11.042547], [9.231581, -1.655996, 10.125378], [2.240914, 4.457767, 10.149531], [9.150147, 1.249063, 9.397972], [2.15948, 7.362826, 9.422124], [9.246828, 4.035963, 8.504955], [2.239075, -0.361771, 9.016626], [9.012222, 6.921755, 7.712621], [2.277352, 2.372878, 8.129088], [9.187219, -0.811719, 7.44096], [2.312587, 5.324586, 7.328606], [9.317657, 1.873305, 6.422135], [1.850622, 8.159215, 6.732426], [9.465952, 4.813, 5.798351], [2.613393, 0.349703, 6.07019], [8.197571, 8.339464, 5.144956], [2.166732, 3.039317, 5.38617], [3.64764, 0.054344, 15.128377], [5.86447, 6.194177, 14.885966], [2.901623, 2.852863, 15.818952], [5.726465, -1.494287, 15.483573], [3.368974, 5.680644, 16.382661], [5.576557, 1.228113, 16.4364], [3.348072, -2.030272, 17.153544], [5.407953, 4.093215, 16.814181], [3.263177, 0.761094, 18.014877], [5.672719, -3.689929, 17.655989], [3.16714, 3.67524, 18.53224], [5.60533, -0.876169, 18.376243], [3.319706, -4.107916, 19.294708], [5.555012, 2.090138, 19.084585], [5.836049, 3.616692, 0.462917], [8.071355, 9.814746, 0.252795], [5.785731, 6.582999, 1.17126], [8.223921, 2.03159, 1.015263], [5.718342, 9.396759, 1.891513], [8.127884, 4.945736, 1.532626], [5.983108, 1.613615, 2.733321], [8.04299, 7.737102, 2.393959], [5.814504, 4.478717, 3.111103], [8.022087, 0.026186, 3.164842], [5.664596, 7.201117, 4.06393], [8.489439, 2.853967, 3.72855], [5.526591, -0.487348, 4.661536], [7.743421, 5.652486, 4.419126], [4.58743, 2.667513, 14.161333], [7.83039, -2.632634, 14.402546], [4.140768, 5.357126, 13.477312], [6.562009, 0.89383, 13.749151], [4.90354, -2.452385, 12.815077], [6.710304, 3.833525, 13.125368], [4.441575, 0.382243, 12.218897], [6.840742, 6.518549, 12.106542], [4.476809, 3.333952, 11.418415], [7.015739, -1.214925, 11.834881], [4.515086, 6.068601, 10.530876], [6.781133, 1.670867, 11.042547], [4.594681, -1.655996, 10.125378], [6.877814, 4.457767, 10.149531], [4.513247, 1.249063, 9.397972], [6.79638, 7.362826, 9.422124], [4.609928, 4.035963, 8.504955], [6.875975, -0.361771, 9.016626], [4.375322, 6.921755, 7.712621], [6.914252, 2.372878, 8.129088], [4.550319, -0.811719, 7.44096], [6.949487, 5.324586, 7.328606], [4.680757, 1.873305, 6.422135], [6.487522, 8.159215, 6.732426], [4.829052, 4.813, 5.798351], [7.250293, 0.349703, 6.07019], [3.560671, 8.339464, 5.144956], [6.803632, 3.039317, 5.38617]]}, "relaxed_by_dft_angstrom": {"symbols": ["Ti", "Ti", "Ti", "Ti", "Ti", "Ti", "Ti", "Ti", "Ti", "Ti", "Ti", "Ti", "Ti", "Ti", "Ti", "Ti", "Ti", "Ti", "Ti", "Ti", "Ti", "Ti", "Ti", "Ti", "Ti", "Ti", "Ti", "Ti", "Ti", "Ti", "Ti", "Ti", "Ti", "Ti", "Ti", "Ti", "Ti", "Ti", "Ti", "Ti", "Ti", "Ti", "Ti", "Ti", "Ti", "Ti", "Ti", "Ti", "Ti", "Ti", "Ti", "Ti", "Ti", "Ti", "Ti", "Ti", "Ti", "Ti", "Ti", "Ti", "Ti", "Ti", "Ti", "Ti", "Ti", "Ti", "Ti", "Ti", "Ti", "Ti", "Ti", "Ti", "Ti", "Ti", "Ti", "Ti", "Ti", "Ti", "Ti", "Ti", "Ti", "Ti", "Ti", "Ti", "Ti", "Ti", "Ti", "Ti", "Ti", "Ti", "Ti", "Ti", "Ti", "Ti", "Ti", "Ti", "Ti", "Ti", "Ti", "Ti", "Ti", "Ti", "Ti", "Ti", "Ti", "Ti", "Ti", "Ti", "Ti", "Ti", "Ti", "Ti"], "cell": [[9.2738, 0.0, 0.0], [0.0, 10.582654, 0.0], [2.086605, -4.938572, 19.524311]], "positions": [[8.266245, -0.003844, 15.125327], [10.488684, 6.119645, 14.911225], [7.601742, 2.863128, 15.837667], [10.343627, -1.551484, 15.533203], [7.991599, 5.681297, 16.443662], [10.244124, 1.194685, 16.413109], [7.950306, -2.040427, 17.19225], [10.093816, 4.073308, 16.882448], [7.910004, 0.767075, 17.980974], [10.285554, -3.683872, 17.661337], [7.833141, 3.657098, 18.557568], [10.222191, -0.878294, 18.394464], [7.947344, -4.088056, 19.29952], [10.214422, 2.043683, 19.083473], [1.176639, 3.663147, 0.464029], [3.443718, 9.794886, 0.247982], [1.16887, 6.585124, 1.153038], [3.55792, 2.049732, 0.989935], [1.105507, 9.390702, 1.886165], [3.481057, 4.939755, 1.566528], [1.297245, 1.633522, 2.665054], [3.440755, 7.747257, 2.355253], [1.146937, 4.512145, 3.134393], [3.399462, 0.025533, 3.103841], [1.047434, 7.258314, 4.0143], [3.789319, 2.843702, 3.709835], [0.902377, -0.412815, 4.636277], [3.124816, 5.710673, 4.422176], [9.23041, 2.62554, 14.116963], [3.206888, -2.692462, 14.452464], [8.82481, 5.311663, 13.444288], [1.936064, 0.812288, 13.72427], [9.512648, -2.419723, 12.813399], [2.11737, 3.764682, 13.100728], [9.10428, 0.410212, 12.159538], [2.169004, 6.491472, 12.125931], [9.143169, 3.333716, 11.389454], [2.366476, -1.235673, 11.780823], [9.128286, 6.096689, 10.534258], [2.159727, 1.670412, 11.020416], [9.245279, -1.649528, 10.119512], [2.241889, 4.450624, 10.15898], [9.149172, 1.256206, 9.388523], [2.145783, 7.356358, 9.427991], [9.231334, 4.036418, 8.527087], [2.262776, -0.389859, 9.013244], [9.024585, 6.942502, 7.76668], [2.247892, 2.373114, 8.158049], [9.222057, -0.784643, 7.421572], [2.286781, 5.296618, 7.387965], [9.273691, 1.942148, 6.446775], [1.878413, 8.126553, 6.734103], [9.454997, 4.894541, 5.823233], [2.566251, 0.395167, 6.103214], [8.184173, 8.399292, 5.095038], [2.160651, 3.08129, 5.43054], [3.629345, -0.003844, 15.125327], [5.851784, 6.119645, 14.911225], [2.964842, 2.863128, 15.837667], [5.706727, -1.551484, 15.533203], [3.354699, 5.681297, 16.443662], [5.607224, 1.194685, 16.413109], [3.313406, -2.040427, 17.19225], [5.456916, 4.073308, 16.882448], [3.273104, 0.767075, 17.980974], [5.648654, -3.683872, 17.661337], [3.196241, 3.657098, 18.557568], [5.585291, -0.878294, 18.394464], [3.310444, -4.088056, 19.29952], [5.577522, 2.043683, 19.083473], [5.813539, 3.663147, 0.464029], [8.080618, 9.794886, 0.247982], [5.80577, 6.585124, 1.153038], [8.19482, 2.049732, 0.989935], [5.742407, 9.390702, 1.886165], [8.117957, 4.939755, 1.566528], [5.934145, 1.633522, 2.665054], [8.077655, 7.747257, 2.355253], [5.783837, 4.512145, 3.134393], [8.036362, 0.025533, 3.103841], [5.684334, 7.258314, 4.0143], [8.426219, 2.843702, 3.709835], [5.539277, -0.412815, 4.636277], [7.761716, 5.710673, 4.422176], [4.59351, 2.62554, 14.116963], [7.843788, -2.692462, 14.452464], [4.18791, 5.311663, 13.444288], [6.572964, 0.812288, 13.72427], [4.875748, -2.419723, 12.813399], [6.75427, 3.764682, 13.100728], [4.46738, 0.410212, 12.159538], [6.805904, 6.491472, 12.125931], [4.506269, 3.333716, 11.389454], [7.003376, -1.235673, 11.780823], [4.491386, 6.096689, 10.534258], [6.796627, 1.670412, 11.020416], [4.608379, -1.649528, 10.119512], [6.878789, 4.450624, 10.15898], [4.512272, 1.256206, 9.388523], [6.782683, 7.356358, 9.427991], [4.594434, 4.036418, 8.527087], [6.899676, -0.389859, 9.013244], [4.387685, 6.942502, 7.76668], [6.884792, 2.373114, 8.158049], [4.585157, -0.784643, 7.421572], [6.923681, 5.296618, 7.387965], [4.636791, 1.942148, 6.446775], [6.515313, 8.126553, 6.734103], [4.818097, 4.894541, 5.823233], [7.203151, 0.395167, 6.103214], [3.547273, 8.399292, 5.095038], [6.797551, 3.08129, 5.43054]]}}, {"cell": "Σ13(31-40) tilt boundary with one N", "site": "interstitial, 6 neighbours at 2.04–2.06 Å and the next at 3.59", "energy_from_the_grain_eV": 0.015, "k_mesh": [4, 3, 2], "energy_eV": -280867.9865572459, "stress_GPa": [[-3.5537, -0.0812, -0.1634], [-0.0812, -0.5668, -0.0192], [-0.1634, -0.0192, -1.0434]], "total_site_moment_bohr_magnetons": 0.0, "start_made_by": "relaxation in the learned potential PET-MAD", "start_angstrom": {"symbols": ["Ti", "Ti", "Ti", "Ti", "Ti", "Ti", "Ti", "Ti", "Ti", "Ti", "Ti", "Ti", "Ti", "Ti", "Ti", "Ti", "Ti", "Ti", "Ti", "Ti", "Ti", "Ti", "Ti", "Ti", "Ti", "Ti", "Ti", "Ti", "Ti", "Ti", "Ti", "Ti", "Ti", "Ti", "Ti", "Ti", "Ti", "Ti", "Ti", "Ti", "Ti", "Ti", "Ti", "Ti", "Ti", "Ti", "Ti", "Ti", "Ti", "Ti", "Ti", "Ti", "Ti", "Ti", "Ti", "Ti", "Ti", "Ti", "Ti", "Ti", "Ti", "Ti", "Ti", "Ti", "Ti", "Ti", "Ti", "Ti", "Ti", "Ti", "Ti", "Ti", "Ti", "Ti", "Ti", "Ti", "Ti", "Ti", "Ti", "Ti", "Ti", "Ti", "Ti", "Ti", "Ti", "Ti", "Ti", "Ti", "Ti", "Ti", "Ti", "Ti", "Ti", "Ti", "Ti", "Ti", "Ti", "Ti", "Ti", "Ti", "Ti", "Ti", "Ti", "Ti", "Ti", "Ti", "Ti", "Ti", "Ti", "Ti", "Ti", "Ti", "N"], "cell": [[9.2738, 0.0, 0.0], [0.0, 10.582654, 0.0], [2.086605, -4.938572, 19.524311]], "positions": [[8.273098, -0.002867, 15.110959], [10.490392, 6.120424, 14.908311], [7.608267, 2.854825, 15.845754], [10.342573, -1.54462, 15.543152], [7.994035, 5.677652, 16.453174], [10.227419, 1.202053, 16.409314], [7.934358, -2.04303, 17.19316], [10.103156, 4.073699, 16.877577], [7.909283, 0.74417, 17.956664], [10.279417, -3.676917, 17.651334], [7.866976, 3.647939, 18.605767], [10.205966, -0.89261, 18.411217], [7.962581, -4.055582, 19.283744], [10.201078, 2.03062, 19.086015], [1.169201, 3.678821, 0.463472], [3.398152, 9.777508, 0.26851], [1.158363, 6.574768, 1.155281], [3.558628, 2.035298, 0.999777], [1.116342, 9.409387, 1.898382], [3.461335, 4.905142, 1.600809], [1.302782, 1.654367, 2.665334], [3.413919, 7.762616, 2.325648], [1.136477, 4.533861, 3.15264], [3.400996, 0.054231, 3.133876], [1.049334, 7.269116, 4.03463], [3.798072, 2.852541, 3.719184], [0.923448, -0.409451, 4.639385], [3.13263, 5.722785, 4.433181], [9.229894, 2.624964, 14.111837], [3.202968, -2.695783, 14.451352], [8.826028, 5.310346, 13.448649], [1.932797, 0.807648, 13.722325], [9.513845, -2.418113, 12.815999], [2.119206, 3.760963, 13.105925], [9.104952, 0.410602, 12.152211], [2.173101, 6.487312, 12.12944], [9.14461, 3.338035, 11.390283], [2.367126, -1.237689, 11.781153], [9.131149, 6.099262, 10.535798], [2.161288, 1.673551, 11.02386], [9.247451, -1.649915, 10.12043], [2.245471, 4.452101, 10.163749], [9.153009, 1.259876, 9.388906], [2.148901, 7.358447, 9.432066], [9.233769, 4.038951, 8.53562], [2.267907, -0.386935, 9.020992], [9.0247, 6.948708, 7.7674], [2.251559, 2.380718, 8.160456], [9.230627, -0.782844, 7.427446], [2.289299, 5.301027, 7.396285], [9.279617, 1.941241, 6.452686], [1.886877, 8.132958, 6.742985], [9.458381, 4.893838, 5.838156], [2.568681, 0.401795, 6.118877], [8.176593, 8.41907, 5.089946], [2.162349, 3.083769, 5.436006], [3.638126, -0.009541, 15.103098], [5.851676, 6.118551, 14.922785], [2.976521, 2.858579, 15.839727], [5.707398, -1.550474, 15.535388], [3.353313, 5.68095, 16.458894], [5.598657, 1.18459, 16.412957], [3.310394, -2.04229, 17.184546], [5.456201, 4.064961, 16.874954], [3.24777, 0.754572, 17.949116], [5.642735, -3.702193, 17.673844], [3.207878, 3.651942, 18.557845], [5.570646, -0.885243, 18.40855], [3.294051, -4.057265, 19.295065], [5.516928, 2.02291, 19.102769], [5.804871, 3.679749, 0.47189], [8.088438, 9.803238, 0.23493], [5.833845, 6.607841, 1.151722], [8.185537, 2.04024, 1.011223], [5.816342, 9.420951, 1.869899], [8.115795, 4.92472, 1.588541], [5.94428, 1.658929, 2.688357], [8.077947, 7.744862, 2.373744], [5.776258, 4.534221, 3.150277], [8.05829, 0.055953, 3.139788], [5.6863, 7.256719, 4.045562], [8.43848, 2.856896, 3.727458], [5.554046, -0.41693, 4.636142], [7.769162, 5.723795, 4.434217], [4.594183, 2.619689, 14.112791], [7.846379, -2.696624, 14.456437], [4.188265, 5.308226, 13.453754], [6.56965, 0.807885, 13.723428], [4.874764, -2.420489, 12.813815], [6.755173, 3.76201, 13.11086], [4.469223, 0.408697, 12.150935], [6.808125, 6.486443, 12.132234], [4.508893, 3.33857, 11.390409], [7.004279, -1.239291, 11.78392], [4.494849, 6.098259, 10.535793], [6.797977, 1.672863, 11.024259], [4.61079, -1.650284, 10.119942], [6.881792, 4.453722, 10.165144], [4.515786, 1.260668, 9.388207], [6.785721, 7.357634, 9.433539], [4.597856, 4.039993, 8.533534], [6.905178, -0.386514, 9.022395], [4.387269, 6.948884, 7.76545], [6.886984, 2.3802, 8.162307], [4.593844, -0.781085, 7.426988], [6.926125, 5.303247, 7.395204], [4.642909, 1.94057, 6.445173], [6.521247, 8.133594, 6.74353], [4.819986, 4.896209, 5.835144], [7.202706, 0.405157, 6.121549], [3.545176, 8.414791, 5.093877], [6.802426, 3.087249, 5.440009], [4.592195, 8.210631, 0.737346]]}, "relaxed_by_dft_angstrom": {"symbols": ["Ti", "Ti", "Ti", "Ti", "Ti", "Ti", "Ti", "Ti", "Ti", "Ti", "Ti", "Ti", "Ti", "Ti", "Ti", "Ti", "Ti", "Ti", "Ti", "Ti", "Ti", "Ti", "Ti", "Ti", "Ti", "Ti", "Ti", "Ti", "Ti", "Ti", "Ti", "Ti", "Ti", "Ti", "Ti", "Ti", "Ti", "Ti", "Ti", "Ti", "Ti", "Ti", "Ti", "Ti", "Ti", "Ti", "Ti", "Ti", "Ti", "Ti", "Ti", "Ti", "Ti", "Ti", "Ti", "Ti", "Ti", "Ti", "Ti", "Ti", "Ti", "Ti", "Ti", "Ti", "Ti", "Ti", "Ti", "Ti", "Ti", "Ti", "Ti", "Ti", "Ti", "Ti", "Ti", "Ti", "Ti", "Ti", "Ti", "Ti", "Ti", "Ti", "Ti", "Ti", "Ti", "Ti", "Ti", "Ti", "Ti", "Ti", "Ti", "Ti", "Ti", "Ti", "Ti", "Ti", "Ti", "Ti", "Ti", "Ti", "Ti", "Ti", "Ti", "Ti", "Ti", "Ti", "Ti", "Ti", "Ti", "Ti", "Ti", "Ti", "N"], "cell": [[9.2738, 0.0, 0.0], [0.0, 10.582654, 0.0], [2.086605, -4.938572, 19.524311]], "positions": [[8.272135, -0.00721, 15.115142], [10.489613, 6.116658, 14.903214], [7.606109, 2.859123, 15.840176], [10.339962, -1.550468, 15.535919], [7.993892, 5.675403, 16.445002], [10.255826, 1.1891, 16.406179], [7.942659, -2.048021, 17.197551], [10.095174, 4.068403, 16.867158], [7.933095, 0.749666, 17.963787], [10.28846, -3.682349, 17.643403], [7.866254, 3.651682, 18.590764], [10.213953, -0.893583, 18.398239], [7.982892, -4.065879, 19.294649], [10.20693, 2.025895, 19.079841], [1.171795, 3.668123, 0.464452], [3.40542, 9.786641, 0.260806], [1.164463, 6.587189, 1.162967], [3.550976, 2.042038, 0.989726], [1.112886, 9.408246, 1.914644], [3.440508, 4.924196, 1.586356], [1.290089, 1.652601, 2.663404], [3.432168, 7.760545, 2.346258], [1.127947, 4.519433, 3.152696], [3.380762, 0.052089, 3.15043], [1.061468, 7.265759, 4.040163], [3.780667, 2.852751, 3.708372], [0.898713, -0.391719, 4.652534], [3.127168, 5.710961, 4.432592], [9.230334, 2.619224, 14.111413], [3.204075, -2.69662, 14.453377], [8.822071, 5.307631, 13.448152], [1.930071, 0.802177, 13.724486], [9.50891, -2.419185, 12.814335], [2.116362, 3.762195, 13.099333], [9.104522, 0.412841, 12.154202], [2.170979, 6.488855, 12.130733], [9.143705, 3.338803, 11.390154], [2.36768, -1.238063, 11.783056], [9.130021, 6.102846, 10.542043], [2.161549, 1.675291, 11.024564], [9.245882, -1.646218, 10.119673], [2.246271, 4.455462, 10.16313], [9.150765, 1.261847, 9.389072], [2.150051, 7.359658, 9.436851], [9.235524, 4.04435, 8.533372], [2.266208, -0.385823, 9.020047], [9.034693, 6.947179, 7.778638], [2.251469, 2.384943, 8.165218], [9.22487, -0.780256, 7.426861], [2.294401, 5.303585, 7.39406], [9.273674, 1.948977, 6.457801], [1.894528, 8.134724, 6.750428], [9.457156, 4.89502, 5.840475], [2.561146, 0.400424, 6.126926], [8.190143, 8.414408, 5.09851], [2.154209, 3.075194, 5.435067], [3.638097, -0.010285, 15.111221], [5.853896, 6.115608, 14.914714], [2.965756, 2.861854, 15.827127], [5.705947, -1.562072, 15.534988], [3.350963, 5.683643, 16.440135], [5.611509, 1.180368, 16.407834], [3.314265, -2.034401, 17.189715], [5.438939, 4.059032, 16.858442], [3.269884, 0.756367, 17.97605], [5.640067, -3.69324, 17.668964], [3.193927, 3.658805, 18.537671], [5.57689, -0.879747, 18.401442], [3.300538, -4.065246, 19.294765], [5.54356, 2.04734, 19.087976], [5.809596, 3.671411, 0.478044], [8.090986, 9.80371, 0.245563], [5.8163, 6.592297, 1.155632], [8.192844, 2.059158, 1.002426], [5.794135, 9.395375, 1.889877], [8.109168, 4.929563, 1.571866], [5.936985, 1.653395, 2.675728], [8.080766, 7.736978, 2.378215], [5.775767, 4.527851, 3.150574], [8.040654, 0.053557, 3.129503], [5.702387, 7.262946, 4.066597], [8.421128, 2.853206, 3.724192], [5.538485, -0.399663, 4.649789], [7.780699, 5.718674, 4.434376], [4.588494, 2.615102, 14.108014], [7.846618, -2.70229, 14.461654], [4.1877, 5.306411, 13.447508], [6.566124, 0.802655, 13.729483], [4.872028, -2.420453, 12.814077], [6.754739, 3.756986, 13.112639], [4.469257, 0.411721, 12.152602], [6.804267, 6.486052, 12.134567], [4.510148, 3.339258, 11.387812], [7.004237, -1.240271, 11.786963], [4.492709, 6.10255, 10.537495], [6.798151, 1.674408, 11.024903], [4.609753, -1.646271, 10.117773], [6.882585, 4.456996, 10.165747], [4.513404, 1.261402, 9.386515], [6.78695, 7.358734, 9.439932], [4.600993, 4.04546, 8.529555], [6.903928, -0.384122, 9.023528], [4.396221, 6.951264, 7.77004], [6.885974, 2.383717, 8.164973], [4.591059, -0.777103, 7.421752], [6.928895, 5.308501, 7.391348], [4.636474, 1.951332, 6.442071], [6.539844, 8.138391, 6.758731], [4.820273, 4.897565, 5.831544], [7.2004, 0.403422, 6.122055], [3.552029, 8.407021, 5.105502], [6.795012, 3.083185, 5.438647], [4.616412, 8.207938, 0.719093]]}}, {"cell": "Σ13(31-40) tilt boundary with one N", "site": "interstitial, 6 neighbours at 2.04–2.07 Å and the next at 3.55", "energy_from_the_grain_eV": 0.108, "k_mesh": [4, 3, 2], "energy_eV": -280867.89305756596, "stress_GPa": [[-3.4684, -0.0493, -0.1682], [-0.0493, -0.5802, -0.0061], [-0.1682, -0.0061, -1.0701]], "total_site_moment_bohr_magnetons": 0.0, "start_made_by": "relaxation in the learned potential PET-MAD", "start_angstrom": {"symbols": ["Ti", "Ti", "Ti", "Ti", "Ti", "Ti", "Ti", "Ti", "Ti", "Ti", "Ti", "Ti", "Ti", "Ti", "Ti", "Ti", "Ti", "Ti", "Ti", "Ti", "Ti", "Ti", "Ti", "Ti", "Ti", "Ti", "Ti", "Ti", "Ti", "Ti", "Ti", "Ti", "Ti", "Ti", "Ti", "Ti", "Ti", "Ti", "Ti", "Ti", "Ti", "Ti", "Ti", "Ti", "Ti", "Ti", "Ti", "Ti", "Ti", "Ti", "Ti", "Ti", "Ti", "Ti", "Ti", "Ti", "Ti", "Ti", "Ti", "Ti", "Ti", "Ti", "Ti", "Ti", "Ti", "Ti", "Ti", "Ti", "Ti", "Ti", "Ti", "Ti", "Ti", "Ti", "Ti", "Ti", "Ti", "Ti", "Ti", "Ti", "Ti", "Ti", "Ti", "Ti", "Ti", "Ti", "Ti", "Ti", "Ti", "Ti", "Ti", "Ti", "Ti", "Ti", "Ti", "Ti", "Ti", "Ti", "Ti", "Ti", "Ti", "Ti", "Ti", "Ti", "Ti", "Ti", "Ti", "Ti", "Ti", "Ti", "Ti", "Ti", "N"], "cell": [[9.2738, 0.0, 0.0], [0.0, 10.582654, 0.0], [2.086605, -4.938572, 19.524311]], "positions": [[8.279611, 0.002457, 15.137159], [10.498792, 6.132841, 14.924588], [7.614928, 2.866971, 15.844558], [10.357841, -1.541089, 15.539707], [8.002792, 5.686509, 16.445286], [10.252607, 1.202935, 16.421713], [7.959518, -2.038254, 17.196156], [10.105053, 4.080056, 16.88288], [7.916323, 0.768675, 17.99097], [10.293205, -3.681196, 17.66905], [7.839077, 3.661291, 18.559614], [10.227402, -0.87581, 18.398979], [7.950242, -4.085325, 19.302303], [10.218014, 2.050576, 19.087011], [1.178152, 3.662328, 0.46918], [3.445831, 9.799739, 0.250583], [1.167628, 6.588108, 1.158232], [3.556872, 2.049743, 0.991669], [1.101841, 9.393462, 1.887257], [3.479705, 4.946684, 1.564636], [1.288959, 1.632597, 2.670853], [3.436266, 7.753717, 2.357908], [1.139066, 4.512201, 3.133486], [3.392035, 0.029193, 3.108344], [1.036826, 7.257188, 4.01465], [3.773809, 2.850912, 3.697922], [0.894063, -0.417016, 4.636499], [3.111498, 5.714542, 4.413592], [9.237941, 2.627601, 14.117561], [3.21791, -2.680966, 14.457701], [8.842101, 5.320628, 13.450423], [1.956637, 0.817734, 13.73514], [9.531104, -2.40972, 12.824426], [2.144803, 3.772828, 13.135863], [9.126984, 0.399535, 12.190857], [2.160672, 6.487013, 12.141276], [9.208426, 3.339675, 11.375904], [2.37514, -1.226131, 11.775613], [9.134707, 6.136916, 10.556597], [2.185901, 1.656046, 11.037392], [9.262496, -1.643237, 10.122007], [2.234764, 4.461421, 10.166305], [9.211274, 1.245889, 9.404126], [2.138551, 7.345228, 9.425282], [9.230068, 4.010251, 8.569742], [2.282639, -0.410815, 8.996232], [9.014924, 6.939927, 7.785841], [2.230211, 2.36799, 8.156951], [9.229336, -0.780989, 7.418219], [2.269847, 5.302294, 7.379171], [9.264196, 1.938869, 6.436782], [1.863441, 8.118245, 6.730666], [9.436037, 4.892221, 5.827817], [2.547037, 0.394457, 6.10377], [8.179457, 8.392778, 5.101616], [2.149453, 3.087484, 5.433298], [3.646585, -0.000617, 15.141591], [5.86402, 6.130942, 14.918682], [2.984274, 2.863015, 15.85726], [5.721257, -1.543262, 15.540533], [3.366049, 5.684734, 16.446838], [5.619018, 1.201725, 16.421696], [3.321818, -2.039791, 17.197275], [5.469123, 4.08133, 16.884329], [3.278378, 0.767242, 17.990545], [5.656242, -3.679534, 17.667923], [3.201212, 3.664185, 18.563514], [5.590455, -0.874181, 18.39695], [3.312254, -4.085812, 19.304598], [5.579931, 2.0516, 19.086001], [5.813869, 3.663352, 0.46817], [8.081643, 9.799252, 0.252878], [5.804481, 6.589737, 1.156203], [8.192807, 2.052636, 0.995569], [5.738678, 9.395124, 1.886131], [8.115561, 4.945252, 1.564211], [5.926829, 1.633871, 2.672302], [8.072366, 7.752181, 2.359027], [5.779276, 4.510992, 3.133469], [8.029092, 0.027418, 3.109896], [5.674043, 7.255015, 4.015476], [8.416956, 2.846956, 3.710624], [5.533091, -0.418914, 4.630593], [7.752272, 5.711469, 4.418024], [4.60863, 2.626443, 14.121885], [7.852426, -2.678852, 14.453565], [4.211045, 5.319469, 13.451412], [6.595847, 0.821705, 13.727366], [4.894642, -2.404318, 12.824515], [6.767688, 3.775058, 13.118401], [4.488237, 0.411632, 12.176012], [6.802546, 6.494914, 12.136963], [4.527873, 3.345936, 11.398231], [7.016959, -1.226001, 11.769341], [4.475445, 6.124741, 10.558949], [6.801815, 1.703675, 10.985441], [4.619533, -1.631302, 10.129901], [6.820609, 4.468038, 10.151057], [4.523319, 1.252505, 9.388878], [6.769389, 7.357163, 9.433176], [4.572183, 4.057881, 8.517791], [6.897178, -0.422989, 8.998584], [4.382944, 6.940056, 7.779569], [6.823457, 2.374251, 8.179278], [4.59741, -0.773088, 7.413906], [6.9049, 5.314391, 7.364326], [4.613281, 1.941099, 6.41932], [6.500778, 8.123647, 6.730755], [4.801447, 4.896192, 5.820043], [7.189782, 0.393299, 6.104759], [3.540172, 8.394892, 5.09748], [6.793942, 3.086327, 5.437622], [8.015942, 2.856963, 9.777591]]}, "relaxed_by_dft_angstrom": {"symbols": ["Ti", "Ti", "Ti", "Ti", "Ti", "Ti", "Ti", "Ti", "Ti", "Ti", "Ti", "Ti", "Ti", "Ti", "Ti", "Ti", "Ti", "Ti", "Ti", "Ti", "Ti", "Ti", "Ti", "Ti", "Ti", "Ti", "Ti", "Ti", "Ti", "Ti", "Ti", "Ti", "Ti", "Ti", "Ti", "Ti", "Ti", "Ti", "Ti", "Ti", "Ti", "Ti", "Ti", "Ti", "Ti", "Ti", "Ti", "Ti", "Ti", "Ti", "Ti", "Ti", "Ti", "Ti", "Ti", "Ti", "Ti", "Ti", "Ti", "Ti", "Ti", "Ti", "Ti", "Ti", "Ti", "Ti", "Ti", "Ti", "Ti", "Ti", "Ti", "Ti", "Ti", "Ti", "Ti", "Ti", "Ti", "Ti", "Ti", "Ti", "Ti", "Ti", "Ti", "Ti", "Ti", "Ti", "Ti", "Ti", "Ti", "Ti", "Ti", "Ti", "Ti", "Ti", "Ti", "Ti", "Ti", "Ti", "Ti", "Ti", "Ti", "Ti", "Ti", "Ti", "Ti", "Ti", "Ti", "Ti", "Ti", "Ti", "Ti", "Ti", "N"], "cell": [[9.2738, 0.0, 0.0], [0.0, 10.582654, 0.0], [2.086605, -4.938572, 19.524311]], "positions": [[8.274628, 0.00337, 15.137096], [10.494471, 6.126498, 14.923828], [7.608561, 2.864779, 15.843421], [10.352767, -1.547145, 15.5358], [7.995062, 5.685636, 16.446585], [10.248444, 1.197281, 16.426985], [7.956596, -2.039258, 17.192533], [10.098003, 4.077625, 16.88546], [7.912221, 0.769935, 17.991442], [10.290984, -3.68115, 17.667848], [7.836739, 3.660876, 18.55866], [10.224743, -0.878007, 18.397493], [7.950976, -4.083748, 19.300156], [10.217466, 2.049876, 19.088699], [1.178853, 3.662389, 0.467912], [3.44497, 9.798145, 0.250912], [1.169964, 6.591754, 1.160267], [3.559686, 2.052146, 0.991746], [1.105104, 9.395816, 1.88913], [3.482142, 4.946925, 1.559323], [1.294252, 1.636318, 2.669753], [3.438519, 7.75613, 2.358732], [1.144267, 4.517097, 3.129724], [3.399202, 0.033204, 3.105445], [1.041382, 7.264312, 4.020465], [3.784114, 2.852033, 3.696707], [0.902396, -0.414811, 4.63625], [3.117386, 5.719247, 4.41022], [9.234986, 2.620235, 14.123782], [3.214817, -2.688604, 14.460294], [8.828552, 5.313999, 13.46261], [1.962749, 0.803426, 13.746282], [9.527165, -2.4228, 12.821402], [2.122616, 3.760239, 13.133154], [9.14204, 0.397977, 12.199039], [2.177563, 6.482441, 12.142928], [9.180472, 3.356138, 11.37795], [2.375144, -1.239161, 11.782785], [9.150981, 6.129558, 10.553588], [2.183144, 1.652723, 11.043077], [9.252659, -1.640658, 10.120645], [2.230503, 4.462506, 10.161429], [9.204461, 1.247309, 9.391366], [2.14714, 7.361366, 9.433851], [9.213934, 4.021484, 8.55296], [2.269873, -0.403688, 9.005843], [9.021292, 6.940171, 7.772014], [2.251096, 2.382138, 8.146251], [9.214757, -0.789228, 7.417468], [2.266875, 5.30587, 7.383275], [9.288367, 1.936337, 6.431172], [1.871547, 8.12883, 6.735224], [9.45059, 4.896824, 5.817641], [2.563379, 0.403503, 6.09894], [8.183171, 8.39706, 5.105145], [2.164588, 3.090456, 5.420523], [3.640698, -0.00532, 15.144962], [5.855688, 6.128737, 14.918932], [2.97397, 2.861893, 15.858475], [5.716701, -1.550386, 15.534717], [3.358882, 5.680723, 16.449738], [5.613816, 1.196829, 16.425458], [3.319565, -2.042204, 17.19645], [5.463832, 4.077609, 16.88543], [3.275941, 0.767001, 17.995859], [5.652979, -3.681889, 17.666052], [3.198397, 3.66178, 18.563436], [5.588119, -0.877827, 18.394915], [3.313114, -4.084219, 19.30427], [5.579231, 2.051538, 19.08727], [5.814417, 3.66405, 0.466483], [8.080907, 9.797674, 0.255026], [5.807141, 6.591933, 1.157689], [8.195145, 2.05305, 0.996522], [5.7409, 9.395077, 1.887334], [8.119662, 4.943991, 1.56374], [5.93388, 1.636301, 2.669722], [8.075287, 7.753184, 2.362649], [5.783439, 4.516645, 3.128197], [8.036821, 0.028291, 3.108597], [5.679116, 7.261072, 4.019382], [8.423322, 2.849148, 3.711761], [5.537412, -0.412571, 4.631354], [7.757256, 5.710557, 4.418086], [4.593495, 2.623471, 14.134659], [7.848712, -2.683133, 14.450037], [4.194705, 5.310423, 13.456242], [6.581294, 0.817103, 13.737541], [4.886537, -2.414903, 12.819958], [6.743516, 3.777589, 13.12401], [4.491208, 0.408057, 12.171907], [6.817127, 6.503155, 12.137714], [4.506988, 3.331788, 11.408931], [7.010591, -1.226244, 11.783169], [4.48821, 6.117615, 10.549339], [6.817949, 1.692442, 11.002222], [4.610944, -1.64744, 10.121331], [6.827422, 4.466617, 10.163816], [4.527581, 1.25142, 9.393753], [6.779225, 7.354585, 9.434537], [4.574939, 4.061204, 8.512105], [6.880903, -0.415632, 9.001594], [4.382939, 6.953088, 7.772397], [6.851412, 2.357789, 8.177232], [4.58052, -0.768515, 7.412254], [6.889844, 5.315949, 7.356143], [4.635467, 1.953687, 6.422028], [6.504718, 8.136726, 6.73378], [4.795334, 4.9105, 5.8089], [7.203332, 0.399928, 6.092572], [3.543267, 8.40253, 5.094888], [6.796897, 3.093692, 5.4314], [8.015942, 2.856963, 9.777591]]}}, {"cell": "Σ13(31-40) tilt boundary with one N", "site": "interstitial, with like sites only 2.89 Å apart, 6 neighbours at 2.04–2.09 Å and the next at 3.48", "energy_from_the_grain_eV": 0.139, "k_mesh": [4, 3, 2], "energy_eV": -280867.8613962108, "stress_GPa": [[-3.3834, -0.0071, -0.1303], [-0.0071, -0.5816, -0.0054], [-0.1303, -0.0054, -1.0814]], "total_site_moment_bohr_magnetons": 0.0, "start_made_by": "relaxation in the learned potential PET-MAD", "start_angstrom": {"symbols": ["Ti", "Ti", "Ti", "Ti", "Ti", "Ti", "Ti", "Ti", "Ti", "Ti", "Ti", "Ti", "Ti", "Ti", "Ti", "Ti", "Ti", "Ti", "Ti", "Ti", "Ti", "Ti", "Ti", "Ti", "Ti", "Ti", "Ti", "Ti", "Ti", "Ti", "Ti", "Ti", "Ti", "Ti", "Ti", "Ti", "Ti", "Ti", "Ti", "Ti", "Ti", "Ti", "Ti", "Ti", "Ti", "Ti", "Ti", "Ti", "Ti", "Ti", "Ti", "Ti", "Ti", "Ti", "Ti", "Ti", "Ti", "Ti", "Ti", "Ti", "Ti", "Ti", "Ti", "Ti", "Ti", "Ti", "Ti", "Ti", "Ti", "Ti", "Ti", "Ti", "Ti", "Ti", "Ti", "Ti", "Ti", "Ti", "Ti", "Ti", "Ti", "Ti", "Ti", "Ti", "Ti", "Ti", "Ti", "Ti", "Ti", "Ti", "Ti", "Ti", "Ti", "Ti", "Ti", "Ti", "Ti", "Ti", "Ti", "Ti", "Ti", "Ti", "Ti", "Ti", "Ti", "Ti", "Ti", "Ti", "Ti", "Ti", "Ti", "Ti", "N"], "cell": [[9.2738, 0.0, 0.0], [0.0, 10.582654, 0.0], [2.086605, -4.938572, 19.524311]], "positions": [[8.280267, 0.013959, 15.107888], [10.476998, 6.122465, 14.873156], [7.622695, 2.865749, 15.832675], [10.338808, -1.536493, 15.546024], [7.976062, 5.696487, 16.440204], [10.248709, 1.218051, 16.420011], [7.918798, -1.999782, 17.193652], [10.135517, 4.129539, 16.930308], [7.908766, 0.783473, 17.966894], [10.213048, -3.648495, 17.644444], [7.861944, 3.660711, 18.561547], [10.209583, -0.869082, 18.403718], [7.939475, -4.067418, 19.301964], [10.20932, 2.021212, 19.1119], [1.16881, 3.663601, 0.459032], [3.455716, 9.786845, 0.258942], [1.181272, 6.582866, 1.163525], [3.549159, 2.05895, 0.996131], [1.129182, 9.376667, 1.917824], [3.482015, 4.932936, 1.593111], [1.294547, 1.630399, 2.658869], [3.449491, 7.747887, 2.361272], [1.148453, 4.505158, 3.144527], [3.409515, 0.034927, 3.105428], [1.050884, 7.256188, 4.018025], [3.793094, 2.844082, 3.720379], [0.905452, -0.409677, 4.637787], [3.131517, 5.71167, 4.430248], [9.232053, 2.624387, 14.106227], [3.206584, -2.71133, 14.474109], [8.819809, 5.312413, 13.443315], [1.933905, 0.814585, 13.718614], [9.509441, -2.413176, 12.814003], [2.114668, 3.764794, 13.092183], [9.106209, 0.413256, 12.148292], [2.170971, 6.494658, 12.119052], [9.142751, 3.334956, 11.382064], [2.368649, -1.236455, 11.784752], [9.126337, 6.096979, 10.532014], [2.160978, 1.671926, 11.015652], [9.245742, -1.651367, 10.121244], [2.242641, 4.45284, 10.156197], [9.150683, 1.255753, 9.38398], [2.145453, 7.357883, 9.424143], [9.231296, 4.034648, 8.529255], [2.264512, -0.39021, 9.015274], [9.023024, 6.943066, 7.76481], [2.248279, 2.374705, 8.158223], [9.225197, -0.78948, 7.42427], [2.287438, 5.29687, 7.389523], [9.274977, 1.938084, 6.45229], [1.879876, 8.127437, 6.733547], [9.457336, 4.891528, 5.829223], [2.56771, 0.39571, 6.109334], [8.185402, 8.407378, 5.090691], [2.16181, 3.079212, 5.434383], [3.636498, -0.003725, 15.103461], [5.828206, 6.124323, 14.913408], [2.975307, 2.843291, 15.802843], [5.705223, -1.543, 15.523124], [3.32077, 5.655232, 16.493136], [5.600982, 1.192752, 16.420526], [3.315939, -1.99929, 17.188274], [5.477796, 4.058624, 16.882475], [3.269516, 0.769588, 17.982308], [5.615313, -3.681277, 17.655189], [3.271143, 3.639256, 18.562567], [5.57253, -0.878554, 18.413883], [3.323398, -4.107667, 19.276677], [5.600792, 2.015682, 19.099496], [5.8073, 3.686201, 0.459428], [8.076338, 9.814409, 0.200196], [5.814334, 6.589944, 1.168137], [8.169254, 2.077457, 1.017848], [5.75861, 9.392125, 1.895472], [8.123685, 4.945913, 1.584379], [5.929129, 1.632738, 2.674512], [8.082509, 7.752777, 2.357812], [5.79364, 4.502993, 3.142523], [8.043727, 0.036429, 3.100298], [5.688658, 7.254108, 4.024743], [8.433328, 2.841934, 3.722897], [5.545117, -0.415457, 4.63962], [7.76805, 5.713209, 4.432149], [4.598881, 2.628238, 14.112003], [7.857281, -2.697749, 14.476349], [4.18476, 5.311822, 13.438815], [6.574645, 0.819287, 13.720029], [4.867572, -2.418526, 12.814933], [6.753121, 3.766665, 13.099184], [4.472113, 0.411867, 12.148254], [6.804044, 6.493479, 12.130862], [4.506386, 3.334374, 11.383401], [7.003037, -1.235835, 11.786938], [4.491951, 6.096968, 10.529592], [6.797937, 1.671946, 11.01894], [4.607736, -1.652266, 10.121191], [6.878133, 4.454645, 10.161582], [4.513576, 1.255472, 9.385471], [6.783198, 7.358334, 9.429681], [4.595675, 4.034388, 8.527941], [6.90133, -0.390289, 9.018409], [4.386227, 6.943284, 7.762523], [6.884272, 2.373828, 8.160048], [4.589122, -0.788862, 7.423612], [6.923895, 5.29767, 7.392517], [4.637877, 1.936362, 6.448625], [6.518399, 8.128107, 6.735546], [4.821322, 4.890642, 5.828745], [7.205211, 0.395943, 6.108482], [3.545, 8.405526, 5.089943], [6.799053, 3.080581, 5.438034], [2.088606, 5.288128, 18.096163]]}, "relaxed_by_dft_angstrom": {"symbols": ["Ti", "Ti", "Ti", "Ti", "Ti", "Ti", "Ti", "Ti", "Ti", "Ti", "Ti", "Ti", "Ti", "Ti", "Ti", "Ti", "Ti", "Ti", "Ti", "Ti", "Ti", "Ti", "Ti", "Ti", "Ti", "Ti", "Ti", "Ti", "Ti", "Ti", "Ti", "Ti", "Ti", "Ti", "Ti", "Ti", "Ti", "Ti", "Ti", "Ti", "Ti", "Ti", "Ti", "Ti", "Ti", "Ti", "Ti", "Ti", "Ti", "Ti", "Ti", "Ti", "Ti", "Ti", "Ti", "Ti", "Ti", "Ti", "Ti", "Ti", "Ti", "Ti", "Ti", "Ti", "Ti", "Ti", "Ti", "Ti", "Ti", "Ti", "Ti", "Ti", "Ti", "Ti", "Ti", "Ti", "Ti", "Ti", "Ti", "Ti", "Ti", "Ti", "Ti", "Ti", "Ti", "Ti", "Ti", "Ti", "Ti", "Ti", "Ti", "Ti", "Ti", "Ti", "Ti", "Ti", "Ti", "Ti", "Ti", "Ti", "Ti", "Ti", "Ti", "Ti", "Ti", "Ti", "Ti", "Ti", "Ti", "Ti", "Ti", "Ti", "N"], "cell": [[9.2738, 0.0, 0.0], [0.0, 10.582654, 0.0], [2.086605, -4.938572, 19.524311]], "positions": [[8.289095, 0.001195, 15.106478], [10.468135, 6.115287, 14.873657], [7.625729, 2.858949, 15.837623], [10.352288, -1.553705, 15.54201], [7.978493, 5.686188, 16.424744], [10.241062, 1.202631, 16.419914], [7.942039, -2.008855, 17.18763], [10.139547, 4.119678, 16.911511], [7.898258, 0.770193, 17.981459], [10.228208, -3.66901, 17.660168], [7.858589, 3.647582, 18.555573], [10.214027, -0.868801, 18.397439], [7.93085, -4.069886, 19.307271], [10.18724, 2.020968, 19.101546], [1.169469, 3.664435, 0.46773], [3.459908, 9.786127, 0.275897], [1.171849, 6.580402, 1.161042], [3.539697, 2.06068, 0.998332], [1.146203, 9.388581, 1.917283], [3.480747, 4.935396, 1.577988], [1.294945, 1.636956, 2.666821], [3.448101, 7.744206, 2.366424], [1.149347, 4.516186, 3.137054], [3.41222, 0.034222, 3.120916], [1.046465, 7.258313, 4.026826], [3.784014, 2.848378, 3.722241], [0.904849, -0.403517, 4.644388], [3.125807, 5.715093, 4.431215], [9.233409, 2.629761, 14.107344], [3.21823, -2.715948, 14.466749], [8.820835, 5.318302, 13.415151], [1.928234, 0.813014, 13.729622], [9.511248, -2.417465, 12.81353], [2.12069, 3.758494, 13.087047], [9.110476, 0.415171, 12.145401], [2.173864, 6.493088, 12.122813], [9.14355, 3.331488, 11.382235], [2.367774, -1.234326, 11.788202], [9.128991, 6.101716, 10.526902], [2.164233, 1.675603, 11.017444], [9.245857, -1.650509, 10.119048], [2.24425, 4.452095, 10.159638], [9.150528, 1.257373, 9.38392], [2.147545, 7.359768, 9.429136], [9.234259, 4.038075, 8.524861], [2.264494, -0.389501, 9.0199], [9.026502, 6.945877, 7.763809], [2.250288, 2.377719, 8.160919], [9.223262, -0.783064, 7.421908], [2.286772, 5.300527, 7.393068], [9.275711, 1.946441, 6.449162], [1.885143, 8.129633, 6.740097], [9.455856, 4.895813, 5.826354], [2.566136, 0.401149, 6.118253], [8.178032, 8.410656, 5.090491], [2.158712, 3.083862, 5.436201], [3.640351, -0.013419, 15.104624], [5.83739, 6.11544, 14.898641], [2.988037, 2.843995, 15.80612], [5.717151, -1.550221, 15.515924], [3.317882, 5.653674, 16.475156], [5.607613, 1.178944, 16.417391], [3.340546, -2.000924, 17.184696], [5.474828, 4.056604, 16.870396], [3.26475, 0.774374, 17.984841], [5.619502, -3.678738, 17.640735], [3.249213, 3.654572, 18.561612], [5.582071, -0.873673, 18.406688], [3.31917, -4.10707, 19.285213], [5.57936, 2.025563, 19.093256], [5.807411, 3.681393, 0.465966], [8.07687, 9.81127, 0.221237], [5.798198, 6.589692, 1.168759], [8.148912, 2.068498, 1.008537], [5.768296, 9.394983, 1.903788], [8.115028, 4.942377, 1.57882], [5.922454, 1.642592, 2.684557], [8.079947, 7.750303, 2.358628], [5.784691, 4.512738, 3.141194], [8.040292, 0.038126, 3.114444], [5.683867, 7.261725, 4.028275], [8.42569, 2.848656, 3.718024], [5.541306, -0.407909, 4.64991], [7.761314, 5.717366, 4.4291], [4.600247, 2.604688, 14.10107], [7.851385, -2.695846, 14.456437], [4.188895, 5.301598, 13.438442], [6.576847, 0.809726, 13.723361], [4.865216, -2.416492, 12.807643], [6.75474, 3.764836, 13.107427], [4.473517, 0.412363, 12.147529], [6.802408, 6.494264, 12.12092], [4.513583, 3.336007, 11.382569], [7.006041, -1.236462, 11.787933], [4.491417, 6.097888, 10.529294], [6.797057, 1.671437, 11.018697], [4.608762, -1.6494, 10.120344], [6.884147, 4.45676, 10.160629], [4.513291, 1.256963, 9.38251], [6.78248, 7.358902, 9.429279], [4.59795, 4.03879, 8.527377], [6.90195, -0.388764, 9.018296], [4.389166, 6.94631, 7.764465], [6.886624, 2.37769, 8.163343], [4.586048, -0.783342, 7.42467], [6.92394, 5.301068, 7.392326], [4.639633, 1.946006, 6.447117], [6.523131, 8.130898, 6.740714], [4.818423, 4.896327, 5.828684], [7.20414, 0.400464, 6.114418], [3.538637, 8.409135, 5.094582], [6.797745, 3.086005, 5.439337], [2.098658, 5.286531, 18.125007]]}}, {"cell": "clean (10-11) twin boundary", "k_mesh": [4, 6, 1], "energy_eV": -210366.14538684112, "stress_GPa": [[1.9174, 0.0083, -0.1148], [0.0083, -0.379, 0.297], [-0.1148, 0.297, -0.4918]], "total_site_moment_bohr_magnetons": 0.0, "start_made_by": "relaxation in the learned potential PET-MAD", "start_angstrom": {"symbols": ["Ti", "Ti", "Ti", "Ti", "Ti", "Ti", "Ti", "Ti", "Ti", "Ti", "Ti", "Ti", "Ti", "Ti", "Ti", "Ti", "Ti", "Ti", "Ti", "Ti", "Ti", "Ti", "Ti", "Ti", "Ti", "Ti", "Ti", "Ti", "Ti", "Ti", "Ti", "Ti", "Ti", "Ti", "Ti", "Ti", "Ti", "Ti", "Ti", "Ti", "Ti", "Ti", "Ti", "Ti", "Ti", "Ti", "Ti", "Ti", "Ti", "Ti", "Ti", "Ti", "Ti", "Ti", "Ti", "Ti", "Ti", "Ti", "Ti", "Ti", "Ti", "Ti", "Ti", "Ti", "Ti", "Ti", "Ti", "Ti", "Ti", "Ti", "Ti", "Ti", "Ti", "Ti", "Ti", "Ti", "Ti", "Ti", "Ti", "Ti", "Ti", "Ti", "Ti", "Ti"], "cell": [[8.8053, -0.0, 0.0], [-1.46755, 5.287906, 0.0], [-0.073378, 0.969449, 31.313173]], "positions": [[3.486124, 5.436102, 23.640529], [3.490704, 1.723911, 25.576501], [2.013436, 4.234139, 25.853377], [0.542851, 2.951038, 27.968863], [3.483304, 5.728514, 27.950425], [2.016021, 4.259084, 30.094539], [0.551189, 1.717879, 30.318815], [3.560421, 4.540173, 1.024664], [2.095589, 1.998968, 1.24894], [0.628306, 0.529538, 3.393053], [3.568759, 3.307015, 3.374616], [2.098174, 2.023913, 5.490102], [3.556006, 4.534141, 5.766978], [0.625486, 0.82195, 7.702949], [2.029194, 2.969499, 23.308551], [0.556047, 1.35005, 21.420337], [3.504996, 4.187497, 21.060325], [2.030999, 2.549173, 19.199311], [2.048123, 5.394744, 18.825165], [3.50841, 3.748591, 16.974285], [2.059592, 1.309107, 16.595718], [2.052018, 4.948945, 14.74776], [0.6032, 2.509461, 14.369194], [2.063487, 0.863308, 12.518314], [2.080611, 3.708879, 12.144168], [0.606614, 2.070555, 10.283154], [3.555563, 4.908002, 9.923141], [2.082416, 3.288553, 8.034928], [6.421224, 5.436102, 23.640529], [6.425804, 1.723911, 25.576501], [4.948536, 4.234139, 25.853377], [3.477951, 2.951038, 27.968863], [6.418404, 5.728514, 27.950425], [4.951121, 4.259084, 30.094539], [3.486289, 1.717879, 30.318815], [6.495521, 4.540173, 1.024664], [5.030689, 1.998968, 1.24894], [3.563406, 0.529538, 3.393053], [6.503859, 3.307015, 3.374616], [5.033274, 2.023913, 5.490102], [6.491106, 4.534141, 5.766978], [3.560586, 0.82195, 7.702949], [4.964294, 2.969499, 23.308551], [3.491147, 1.35005, 21.420337], [6.440096, 4.187497, 21.060325], [4.966099, 2.549173, 19.199311], [4.983223, 5.394744, 18.825165], [6.44351, 3.748591, 16.974285], [4.994692, 1.309107, 16.595718], [4.987118, 4.948945, 14.74776], [3.5383, 2.509461, 14.369194], [4.998587, 0.863308, 12.518314], [5.015711, 3.708879, 12.144168], [3.541714, 2.070555, 10.283154], [6.490663, 4.908002, 9.923141], [5.017516, 3.288553, 8.034928], [0.551024, 5.436102, 23.640529], [0.555604, 1.723911, 25.576501], [-0.921664, 4.234139, 25.853377], [6.413051, 2.951038, 27.968863], [0.548204, 5.728514, 27.950425], [-0.919079, 4.259084, 30.094539], [6.421389, 1.717879, 30.318815], [0.625321, 4.540173, 1.024664], [7.965789, 1.998968, 1.24894], [6.498506, 0.529538, 3.393053], [0.633659, 3.307015, 3.374616], [7.968374, 2.023913, 5.490102], [0.620906, 4.534141, 5.766978], [6.495686, 0.82195, 7.702949], [7.899394, 2.969499, 23.308551], [6.426247, 1.35005, 21.420337], [0.569896, 4.187497, 21.060325], [7.901199, 2.549173, 19.199311], [-0.886977, 5.394744, 18.825165], [0.57331, 3.748591, 16.974285], [7.929792, 1.309107, 16.595718], [-0.883082, 4.948945, 14.74776], [6.4734, 2.509461, 14.369194], [7.933687, 0.863308, 12.518314], [-0.854489, 3.708879, 12.144168], [6.476814, 2.070555, 10.283154], [0.620463, 4.908002, 9.923141], [-0.852684, 3.288553, 8.034928]]}, "relaxed_by_dft_angstrom": {"symbols": ["Ti", "Ti", "Ti", "Ti", "Ti", "Ti", "Ti", "Ti", "Ti", "Ti", "Ti", "Ti", "Ti", "Ti", "Ti", "Ti", "Ti", "Ti", "Ti", "Ti", "Ti", "Ti", "Ti", "Ti", "Ti", "Ti", "Ti", "Ti", "Ti", "Ti", "Ti", "Ti", "Ti", "Ti", "Ti", "Ti", "Ti", "Ti", "Ti", "Ti", "Ti", "Ti", "Ti", "Ti", "Ti", "Ti", "Ti", "Ti", "Ti", "Ti", "Ti", "Ti", "Ti", "Ti", "Ti", "Ti", "Ti", "Ti", "Ti", "Ti", "Ti", "Ti", "Ti", "Ti", "Ti", "Ti", "Ti", "Ti", "Ti", "Ti", "Ti", "Ti", "Ti", "Ti", "Ti", "Ti", "Ti", "Ti", "Ti", "Ti", "Ti", "Ti", "Ti", "Ti"], "cell": [[8.8053, 0.0, 0.0], [-1.46755, 5.287906, 0.0], [-0.073378, 0.969449, 31.313173]], "positions": [[3.495286, 5.414456, 23.63594], [3.494652, 1.707471, 25.536297], [2.023453, 4.215751, 25.852533], [0.554068, 2.956346, 27.962268], [3.489871, 5.748814, 27.931642], [2.02027, 4.261156, 30.074581], [0.552258, 1.728696, 30.354635], [3.559352, 4.529356, 0.988843], [2.09134, 1.996896, 1.268897], [0.621739, 0.509238, 3.411836], [3.557542, 3.301706, 3.381211], [2.088157, 2.042301, 5.490946], [3.552058, 4.550581, 5.807181], [0.616324, 0.843596, 7.707539], [2.031868, 2.946477, 23.2965], [0.565775, 1.336462, 21.414758], [3.506016, 4.17412, 21.056302], [2.039961, 2.541914, 19.194436], [2.046486, 5.387071, 18.822816], [3.515363, 3.746804, 16.9704], [2.055124, 1.305577, 16.597514], [2.056486, 4.952475, 14.745965], [0.596247, 2.511248, 14.373079], [2.065124, 0.870981, 12.520663], [2.071649, 3.716138, 12.149042], [0.605594, 2.083932, 10.287177], [3.545835, 4.92159, 9.92872], [2.079742, 3.311575, 8.046978], [6.430386, 5.414456, 23.63594], [6.429752, 1.707471, 25.536297], [4.958553, 4.215751, 25.852533], [3.489168, 2.956346, 27.962268], [6.424971, 5.748814, 27.931642], [4.95537, 4.261156, 30.074581], [3.487358, 1.728696, 30.354635], [6.494452, 4.529356, 0.988843], [5.02644, 1.996896, 1.268897], [3.556839, 0.509238, 3.411836], [6.492642, 3.301706, 3.381211], [5.023257, 2.042301, 5.490946], [6.487158, 4.550581, 5.807181], [3.551424, 0.843596, 7.707539], [4.966968, 2.946477, 23.2965], [3.500875, 1.336462, 21.414758], [6.441116, 4.17412, 21.056302], [4.975061, 2.541914, 19.194436], [4.981586, 5.387071, 18.822816], [6.450463, 3.746804, 16.9704], [4.990224, 1.305577, 16.597514], [4.991586, 4.952475, 14.745965], [3.531347, 2.511248, 14.373079], [5.000224, 0.870981, 12.520663], [5.006749, 3.716138, 12.149042], [3.540694, 2.083932, 10.287177], [6.480935, 4.92159, 9.92872], [5.014842, 3.311575, 8.046978], [0.560186, 5.414456, 23.63594], [0.559552, 1.707471, 25.536297], [-0.911647, 4.215751, 25.852533], [6.424268, 2.956346, 27.962268], [0.554771, 5.748814, 27.931642], [-0.91483, 4.261156, 30.074581], [6.422458, 1.728696, 30.354635], [0.624252, 4.529356, 0.988843], [7.96154, 1.996896, 1.268897], [6.491939, 0.509238, 3.411836], [0.622442, 3.301706, 3.381211], [7.958357, 2.042301, 5.490946], [0.616958, 4.550581, 5.807181], [6.486524, 0.843596, 7.707539], [7.902068, 2.946477, 23.2965], [6.435975, 1.336462, 21.414758], [0.570916, 4.17412, 21.056302], [7.910161, 2.541914, 19.194436], [-0.888614, 5.387071, 18.822816], [0.580263, 3.746804, 16.9704], [7.925324, 1.305577, 16.597514], [-0.878614, 4.952475, 14.745965], [6.466447, 2.511248, 14.373079], [7.935324, 0.870981, 12.520663], [-0.863451, 3.716138, 12.149042], [6.475794, 2.083932, 10.287177], [0.610735, 4.92159, 9.92872], [-0.855358, 3.311575, 8.046978]]}}, {"cell": "(10-11) twin boundary with one N", "site": "interstitial, with like sites only 2.94 Å apart, 6 neighbours at 2.03–2.07 Å and the next at 3.66", "energy_from_the_grain_eV": -0.057, "k_mesh": [4, 6, 1], "energy_eV": -210755.29000031718, "stress_GPa": [[1.5008, 0.0233, -0.113], [0.0233, -0.8261, 0.3157], [-0.113, 0.3157, -0.7725]], "total_site_moment_bohr_magnetons": 0.0, "start_made_by": "relaxation in the learned potential PET-MAD", "start_angstrom": {"symbols": ["Ti", "Ti", "Ti", "Ti", "Ti", "Ti", "Ti", "Ti", "Ti", "Ti", "Ti", "Ti", "Ti", "Ti", "Ti", "Ti", "Ti", "Ti", "Ti", "Ti", "Ti", "Ti", "Ti", "Ti", "Ti", "Ti", "Ti", "Ti", "Ti", "Ti", "Ti", "Ti", "Ti", "Ti", "Ti", "Ti", "Ti", "Ti", "Ti", "Ti", "Ti", "Ti", "Ti", "Ti", "Ti", "Ti", "Ti", "Ti", "Ti", "Ti", "Ti", "Ti", "Ti", "Ti", "Ti", "Ti", "Ti", "Ti", "Ti", "Ti", "Ti", "Ti", "Ti", "Ti", "Ti", "Ti", "Ti", "Ti", "Ti", "Ti", "Ti", "Ti", "Ti", "Ti", "Ti", "Ti", "Ti", "Ti", "Ti", "Ti", "Ti", "Ti", "Ti", "Ti", "N"], "cell": [[8.8053, 0.0, 0.0], [-1.46755, 5.287906, 0.0], [-0.073378, 0.969449, 31.313173]], "positions": [[3.496053, 5.423796, 23.628773], [3.493469, 1.716546, 25.520181], [2.021434, 4.227813, 25.843525], [0.551136, 2.963254, 27.94336], [3.495819, 5.75493, 27.913579], [2.03232, 4.260141, 30.050113], [0.544504, 1.751319, 30.353602], [3.56288, 4.515487, 0.967111], [2.103052, 2.002307, 1.317025], [0.62632, 0.440615, 3.425408], [3.578605, 3.285922, 3.393857], [2.100108, 2.043113, 5.470157], [3.553253, 4.534243, 5.84012], [0.60564, 0.86451, 7.723358], [2.032635, 2.956544, 23.289738], [0.566924, 1.345819, 21.413578], [3.505486, 4.184915, 21.051574], [2.040507, 2.550633, 19.198028], [2.046316, 5.397326, 18.824012], [3.514157, 3.755356, 16.979412], [2.053859, 1.315699, 16.604204], [2.053332, 4.960302, 14.760008], [0.596412, 2.521188, 14.384866], [2.062027, 0.878179, 12.536071], [2.068986, 3.727232, 12.162237], [0.602953, 2.090192, 10.313933], [3.544457, 4.926231, 9.952704], [2.089717, 3.304173, 8.07642], [6.431374, 5.424463, 23.631219], [6.429005, 1.716348, 25.520777], [4.957506, 4.225097, 25.837808], [3.487908, 2.959606, 27.939447], [6.427869, 5.756797, 27.903656], [4.964899, 4.256505, 30.046493], [3.496102, 1.739895, 30.347792], [6.50245, 4.529872, 1.000469], [5.051495, 2.000012, 1.236483], [3.557458, 0.43265, 3.421551], [6.485138, 3.269418, 3.392308], [5.051118, 2.043471, 5.538972], [6.491606, 4.554637, 5.807139], [3.556293, 0.84708, 7.728733], [4.969102, 2.956666, 23.284942], [3.501258, 1.346563, 21.413168], [6.441956, 4.18507, 21.05272], [4.975085, 2.550858, 19.198774], [4.980862, 5.398159, 18.823447], [6.450384, 3.754379, 16.98059], [4.988233, 1.316696, 16.603812], [4.990058, 4.959057, 14.763695], [3.528439, 2.521126, 14.383893], [4.999823, 0.875663, 12.545057], [5.005718, 3.723741, 12.169401], [3.539855, 2.084564, 10.317247], [6.481376, 4.928509, 9.962441], [5.019623, 3.302352, 8.084982], [0.560703, 5.424069, 23.62658], [0.564716, 1.716744, 25.525387], [-0.906387, 4.224745, 25.841114], [6.422127, 2.961953, 27.939251], [0.557361, 5.760646, 27.929013], [-0.930849, 4.270254, 30.048717], [6.433978, 1.723428, 30.330662], [0.625004, 4.478509, 0.921702], [7.940102, 1.999177, 1.235658], [6.50527, 0.498511, 3.416532], [0.620023, 3.28493, 3.394871], [7.93, 2.04678, 5.536709], [0.614237, 4.495964, 5.889083], [6.493566, 0.832621, 7.745392], [7.90304, 2.957214, 23.286271], [6.436944, 1.345005, 21.413306], [0.572436, 4.184969, 21.051304], [7.910536, 2.550288, 19.198674], [-0.889007, 5.397607, 18.824546], [0.5794, 3.755499, 16.979575], [7.92466, 1.316094, 16.60455], [-0.878663, 4.960854, 14.761076], [6.465504, 2.521835, 14.386399], [7.933618, 0.878389, 12.546806], [-0.862927, 3.726104, 12.165455], [6.47352, 2.085957, 10.320296], [0.60892, 4.932614, 9.933408], [-0.876109, 3.31718, 8.080211], [2.102547, 1.891065, 3.385107]]}, "relaxed_by_dft_angstrom": {"symbols": ["Ti", "Ti", "Ti", "Ti", "Ti", "Ti", "Ti", "Ti", "Ti", "Ti", "Ti", "Ti", "Ti", "Ti", "Ti", "Ti", "Ti", "Ti", "Ti", "Ti", "Ti", "Ti", "Ti", "Ti", "Ti", "Ti", "Ti", "Ti", "Ti", "Ti", "Ti", "Ti", "Ti", "Ti", "Ti", "Ti", "Ti", "Ti", "Ti", "Ti", "Ti", "Ti", "Ti", "Ti", "Ti", "Ti", "Ti", "Ti", "Ti", "Ti", "Ti", "Ti", "Ti", "Ti", "Ti", "Ti", "Ti", "Ti", "Ti", "Ti", "Ti", "Ti", "Ti", "Ti", "Ti", "Ti", "Ti", "Ti", "Ti", "Ti", "Ti", "Ti", "Ti", "Ti", "Ti", "Ti", "Ti", "Ti", "Ti", "Ti", "Ti", "Ti", "Ti", "Ti", "N"], "cell": [[8.8053, 0.0, 0.0], [-1.46755, 5.287906, 0.0], [-0.073378, 0.969449, 31.313173]], "positions": [[3.49998, 5.414877, 23.634287], [3.497362, 1.71115, 25.528313], [2.026496, 4.218692, 25.847891], [0.562689, 2.950706, 27.95173], [3.491056, 5.748834, 27.924229], [2.034027, 4.250303, 30.070697], [0.549143, 1.747391, 30.352938], [3.564453, 4.516435, 0.977659], [2.096922, 1.979388, 1.322914], [0.60983, 0.487407, 3.416065], [3.580257, 3.316542, 3.388357], [2.095554, 2.022717, 5.459986], [3.550881, 4.536045, 5.82662], [0.611, 0.867385, 7.722108], [2.03696, 2.947028, 23.292764], [0.569668, 1.336149, 21.415706], [3.508382, 4.175957, 21.056087], [2.043419, 2.543677, 19.198835], [2.048637, 5.389873, 18.826635], [3.516748, 3.752133, 16.977817], [2.055616, 1.311554, 16.604565], [2.055685, 4.959789, 14.758044], [0.596531, 2.517437, 14.384179], [2.063386, 0.881152, 12.532243], [2.067338, 3.72676, 12.162593], [0.606169, 2.091392, 10.305045], [3.539967, 4.932159, 9.944111], [2.084322, 3.306844, 8.060241], [6.436378, 5.413354, 23.635787], [6.43401, 1.710936, 25.524683], [4.96235, 4.216928, 25.847731], [3.489359, 2.9566, 27.951474], [6.427536, 5.752008, 27.918906], [4.969508, 4.248958, 30.051887], [3.491269, 1.724432, 30.344246], [6.498314, 4.542078, 0.998335], [5.050849, 2.011834, 1.229218], [3.565788, 0.498033, 3.413228], [6.48, 3.297134, 3.387478], [5.04632, 2.062218, 5.537743], [6.487813, 4.56355, 5.810341], [3.549919, 0.845337, 7.726814], [4.971187, 2.948518, 23.291587], [3.504658, 1.337029, 21.415466], [6.44519, 4.17378, 21.056403], [4.977075, 2.543572, 19.199877], [4.98345, 5.39068, 18.826345], [6.451392, 3.750931, 16.978381], [4.989957, 1.312721, 16.605091], [4.990353, 4.961704, 14.758445], [3.530978, 2.520095, 14.382546], [5.000238, 0.878349, 12.536116], [5.003318, 3.724951, 12.163303], [3.53331, 2.090809, 10.307399], [6.476546, 4.936343, 9.951303], [5.020545, 3.302824, 8.077891], [0.565624, 5.414297, 23.631898], [0.567978, 1.708233, 25.529464], [-0.90347, 4.216048, 25.851506], [6.429323, 2.955566, 27.947389], [0.563268, 5.743119, 27.933597], [-0.93155, 4.267066, 30.047053], [6.426681, 1.718742, 30.331845], [0.624204, 4.469991, 0.949328], [7.930034, 2.01791, 1.228428], [6.503199, 0.511847, 3.422133], [0.602916, 3.314997, 3.387895], [7.924241, 2.068432, 5.536734], [0.615047, 4.490552, 5.853864], [6.487128, 0.835386, 7.738477], [7.907721, 2.94583, 23.293955], [6.441043, 1.336188, 21.41694], [0.574389, 4.174571, 21.054819], [7.912565, 2.544894, 19.197791], [-0.887308, 5.390411, 18.826426], [0.581279, 3.750621, 16.978402], [7.926066, 1.311237, 16.603124], [-0.875874, 4.957097, 14.756947], [6.464597, 2.521757, 14.382169], [7.934072, 0.879338, 12.540192], [-0.8629, 3.726136, 12.159697], [6.472287, 2.09355, 10.31042], [0.610805, 4.929662, 9.93801], [-0.881101, 3.321366, 8.08069], [2.086272, 1.925713, 3.391749]]}}, {"cell": "(10-11) twin boundary with one N", "site": "interstitial, with like sites only 2.94 Å apart, 6 neighbours at 2.04–2.08 Å and the next at 3.51", "energy_from_the_grain_eV": -0.028, "k_mesh": [4, 6, 1], "energy_eV": -210755.2618511311, "stress_GPa": [[1.6891, 0.0308, -0.1182], [0.0308, -0.8965, 0.2396], [-0.1182, 0.2396, -0.7377]], "total_site_moment_bohr_magnetons": 0.0, "start_made_by": "relaxation in the learned potential PET-MAD", "start_angstrom": {"symbols": ["Ti", "Ti", "Ti", "Ti", "Ti", "Ti", "Ti", "Ti", "Ti", "Ti", "Ti", "Ti", "Ti", "Ti", "Ti", "Ti", "Ti", "Ti", "Ti", "Ti", "Ti", "Ti", "Ti", "Ti", "Ti", "Ti", "Ti", "Ti", "Ti", "Ti", "Ti", "Ti", "Ti", "Ti", "Ti", "Ti", "Ti", "Ti", "Ti", "Ti", "Ti", "Ti", "Ti", "Ti", "Ti", "Ti", "Ti", "Ti", "Ti", "Ti", "Ti", "Ti", "Ti", "Ti", "Ti", "Ti", "Ti", "Ti", "Ti", "Ti", "Ti", "Ti", "Ti", "Ti", "Ti", "Ti", "Ti", "Ti", "Ti", "Ti", "Ti", "Ti", "Ti", "Ti", "Ti", "Ti", "Ti", "Ti", "Ti", "Ti", "Ti", "Ti", "Ti", "Ti", "N"], "cell": [[8.8053, 0.0, 0.0], [-1.46755, 5.287906, 0.0], [-0.073378, 0.969449, 31.313173]], "positions": [[3.497191, 5.412813, 23.635657], [3.495619, 1.698768, 25.532234], [2.025168, 4.208035, 25.848557], [0.552405, 2.94036, 27.952273], [3.494451, 5.733517, 27.926924], [2.022169, 4.240384, 30.055604], [0.56111, 1.705355, 30.34371], [3.577333, 4.507385, 0.977736], [2.091272, 1.969612, 1.249349], [0.648182, 0.497462, 3.390935], [3.541605, 3.266412, 3.36476], [2.083815, 2.029489, 5.508919], [3.546097, 4.523663, 5.788209], [0.637158, 0.866934, 7.746202], [2.033271, 2.944663, 23.296282], [0.567305, 1.341213, 21.416581], [3.506517, 4.178861, 21.058775], [2.041501, 2.551332, 19.200208], [2.046942, 5.397326, 18.82761], [3.516109, 3.761836, 16.978516], [2.053957, 1.321838, 16.605829], [2.055966, 4.971975, 14.762685], [0.595559, 2.531055, 14.385687], [2.064529, 0.890965, 12.54212], [2.072369, 3.740253, 12.172099], [0.608983, 2.098596, 10.315108], [3.540378, 4.963748, 9.93686], [2.085755, 3.335296, 8.044331], [6.431059, 5.413715, 23.633715], [6.432487, 1.697478, 25.534358], [4.96139, 4.207243, 25.849318], [3.487726, 2.939686, 27.955101], [6.431136, 5.732981, 27.931257], [4.9534, 4.237455, 30.061709], [3.486319, 1.706801, 30.354057], [6.490266, 4.496313, 0.955897], [5.042344, 1.963428, 1.270649], [3.543669, 0.4818, 3.37531], [6.50819, 3.304898, 3.336884], [5.025721, 2.084151, 5.516205], [6.493115, 4.52408, 5.788318], [3.529372, 0.867921, 7.740815], [4.969562, 2.944774, 23.296046], [3.502349, 1.341042, 21.417018], [6.441766, 4.179382, 21.058368], [4.975449, 2.551817, 19.199506], [4.981082, 5.398059, 18.828119], [6.449249, 3.761024, 16.977938], [4.99013, 1.321933, 16.605965], [4.988966, 4.971819, 14.754055], [3.531855, 2.532379, 14.383548], [4.999882, 0.894591, 12.53534], [5.005712, 3.743213, 12.150331], [3.527725, 2.112438, 10.306012], [6.4793, 4.955588, 9.942411], [5.011423, 3.297202, 8.093203], [0.561552, 5.412758, 23.634311], [0.560703, 1.698893, 25.53158], [-0.911432, 4.208384, 25.846409], [6.424801, 2.940371, 27.952461], [0.558285, 5.733034, 27.925764], [-0.904876, 4.235503, 30.065135], [6.423399, 1.710809, 30.347316], [0.617686, 4.505332, 0.997481], [7.95232, 1.962043, 1.270812], [6.489365, 0.449725, 3.511721], [0.621056, 3.279535, 3.393127], [7.965139, 2.0734, 5.523421], [0.627209, 4.555783, 5.820652], [6.49312, 0.897229, 7.676285], [7.90254, 2.945482, 23.294382], [6.436691, 1.34097, 21.415873], [0.571957, 4.179787, 21.057156], [7.910178, 2.551218, 19.199329], [-0.889489, 5.398246, 18.827694], [0.57937, 3.761072, 16.980886], [7.92349, 1.321906, 16.604895], [-0.878946, 4.970512, 14.760171], [6.464182, 2.53371, 14.381735], [7.932708, 0.891391, 12.539807], [-0.865267, 3.739815, 12.162295], [6.48075, 2.105922, 10.297535], [0.617399, 4.934886, 9.954159], [-0.85536, 3.324618, 8.066743], [6.491981, 0.636206, 5.592016]]}, "relaxed_by_dft_angstrom": {"symbols": ["Ti", "Ti", "Ti", "Ti", "Ti", "Ti", "Ti", "Ti", "Ti", "Ti", "Ti", "Ti", "Ti", "Ti", "Ti", "Ti", "Ti", "Ti", "Ti", "Ti", "Ti", "Ti", "Ti", "Ti", "Ti", "Ti", "Ti", "Ti", "Ti", "Ti", "Ti", "Ti", "Ti", "Ti", "Ti", "Ti", "Ti", "Ti", "Ti", "Ti", "Ti", "Ti", "Ti", "Ti", "Ti", "Ti", "Ti", "Ti", "Ti", "Ti", "Ti", "Ti", "Ti", "Ti", "Ti", "Ti", "Ti", "Ti", "Ti", "Ti", "Ti", "Ti", "Ti", "Ti", "Ti", "Ti", "Ti", "Ti", "Ti", "Ti", "Ti", "Ti", "Ti", "Ti", "Ti", "Ti", "Ti", "Ti", "Ti", "Ti", "Ti", "Ti", "Ti", "Ti", "N"], "cell": [[8.8053, 0.0, 0.0], [-1.46755, 5.287906, 0.0], [-0.073378, 0.969449, 31.313173]], "positions": [[3.499796, 5.403861, 23.638482], [3.500511, 1.69541, 25.535002], [2.028183, 4.200903, 25.851986], [0.55693, 2.939199, 27.958511], [3.493091, 5.730066, 27.922079], [2.027505, 4.242291, 30.062893], [0.559124, 1.717742, 30.353], [3.586494, 4.519889, 0.981144], [2.092796, 1.987645, 1.248813], [0.637891, 0.499889, 3.363768], [3.556439, 3.285999, 3.36284], [2.075826, 2.046367, 5.496302], [3.535952, 4.536851, 5.768223], [0.620765, 0.888354, 7.747658], [2.036855, 2.937281, 23.297711], [0.570128, 1.33207, 21.418763], [3.510315, 4.170563, 21.060962], [2.043488, 2.544206, 19.202067], [2.048952, 5.390059, 18.829035], [3.519273, 3.755121, 16.978973], [2.054168, 1.317047, 16.608044], [2.054428, 4.968587, 14.763201], [0.596091, 2.525004, 14.384638], [2.063485, 0.89281, 12.534425], [2.068223, 3.743504, 12.171159], [0.613947, 2.091849, 10.313591], [3.54128, 4.962794, 9.948492], [2.087386, 3.333126, 8.045022], [6.436381, 5.404488, 23.635299], [6.436699, 1.693808, 25.531148], [4.966347, 4.201645, 25.852246], [3.495348, 2.937604, 27.96129], [6.431021, 5.72998, 27.930998], [4.952779, 4.242395, 30.062782], [3.485219, 1.706865, 30.355941], [6.484397, 4.50624, 0.953624], [5.039682, 1.977091, 1.25154], [3.546607, 0.487819, 3.351533], [6.487775, 3.348523, 3.336357], [5.01364, 2.083437, 5.532726], [6.494594, 4.549611, 5.750044], [3.533116, 0.880904, 7.753547], [4.971689, 2.937022, 23.298267], [3.506025, 1.331429, 21.418078], [6.445171, 4.170406, 21.059008], [4.977686, 2.544621, 19.201062], [4.983021, 5.390896, 18.830964], [6.451279, 3.756254, 16.982275], [4.991427, 1.314374, 16.60823], [4.990754, 4.969628, 14.755609], [3.531166, 2.528812, 14.382794], [5.005436, 0.890352, 12.538027], [5.010183, 3.734692, 12.159134], [3.5211, 2.108452, 10.317329], [6.478532, 4.946022, 9.954727], [5.016082, 3.272521, 8.084263], [0.566373, 5.405244, 23.638824], [0.562851, 1.695336, 25.53426], [-0.907528, 4.203036, 25.85047], [6.43094, 2.939762, 27.950221], [0.558608, 5.732945, 27.924103], [-0.906463, 4.245404, 30.071332], [6.422849, 1.718291, 30.332739], [0.615526, 4.506309, 0.992402], [7.945315, 1.974916, 1.262634], [6.476729, 0.498627, 3.523842], [0.618078, 3.297295, 3.395675], [7.95689, 2.085377, 5.523123], [0.625998, 4.550456, 5.83425], [6.492423, 0.851596, 7.674804], [7.907852, 2.937889, 23.297657], [6.440732, 1.331944, 21.419857], [0.574752, 4.171292, 21.06063], [7.914591, 2.544181, 19.200823], [-0.88599, 5.390127, 18.830634], [0.580633, 3.75653, 16.97957], [7.925666, 1.315032, 16.606516], [-0.876116, 4.966065, 14.75867], [6.463433, 2.529254, 14.389108], [7.927441, 0.891471, 12.538919], [-0.868371, 3.739417, 12.161613], [6.481836, 2.092625, 10.289499], [0.613394, 4.932867, 9.948992], [-0.86836, 3.313911, 8.060501], [6.481312, 0.669322, 5.599072]]}}, {"cell": "(10-11) twin boundary with one N", "site": "interstitial, with like sites only 2.89 Å apart, 6 neighbours at 2.05–2.06 Å and the next at 3.61", "energy_from_the_grain_eV": -0.021, "k_mesh": [4, 6, 1], "energy_eV": -210755.25292808152, "stress_GPa": [[1.6587, 0.0163, -0.1227], [0.0163, -0.8454, 0.2239], [-0.1227, 0.2239, -0.8322]], "total_site_moment_bohr_magnetons": 0.0, "start_made_by": "relaxation in the learned potential PET-MAD", "start_angstrom": {"symbols": ["Ti", "Ti", "Ti", "Ti", "Ti", "Ti", "Ti", "Ti", "Ti", "Ti", "Ti", "Ti", "Ti", "Ti", "Ti", "Ti", "Ti", "Ti", "Ti", "Ti", "Ti", "Ti", "Ti", "Ti", "Ti", "Ti", "Ti", "Ti", "Ti", "Ti", "Ti", "Ti", "Ti", "Ti", "Ti", "Ti", "Ti", "Ti", "Ti", "Ti", "Ti", "Ti", "Ti", "Ti", "Ti", "Ti", "Ti", "Ti", "Ti", "Ti", "Ti", "Ti", "Ti", "Ti", "Ti", "Ti", "Ti", "Ti", "Ti", "Ti", "Ti", "Ti", "Ti", "Ti", "Ti", "Ti", "Ti", "Ti", "Ti", "Ti", "Ti", "Ti", "Ti", "Ti", "Ti", "Ti", "Ti", "Ti", "Ti", "Ti", "Ti", "Ti", "Ti", "Ti", "N"], "cell": [[8.8053, 0.0, 0.0], [-1.46755, 5.287906, 0.0], [-0.073378, 0.969449, 31.313173]], "positions": [[3.501933, 5.435749, 23.66138], [3.496768, 1.727848, 25.547197], [2.025001, 4.235111, 25.867038], [0.554618, 2.968392, 27.973457], [3.495711, 5.760796, 27.944093], [2.024696, 4.266768, 30.083114], [0.555748, 1.735334, 30.364698], [3.562064, 4.529981, 0.996041], [2.093416, 1.997962, 1.276945], [0.625964, 0.505046, 3.414769], [3.555152, 3.298674, 3.38599], [2.088979, 2.031833, 5.490708], [3.551239, 4.539364, 5.806643], [0.614291, 0.830544, 7.700131], [2.033647, 2.974344, 23.304962], [0.563747, 1.365185, 21.433309], [3.510655, 4.20413, 21.077363], [2.039216, 2.530986, 19.232421], [2.056356, 5.44734, 18.835056], [3.503665, 3.724028, 16.943564], [2.064689, 1.332963, 16.634266], [2.05049, 4.898209, 14.743461], [0.584777, 2.499186, 14.372609], [2.06132, 0.844598, 12.511222], [2.062052, 3.694598, 12.131314], [0.599536, 2.066799, 10.27683], [3.545485, 4.903659, 9.919918], [2.079344, 3.294149, 8.046462], [6.434475, 5.435347, 23.659586], [6.435355, 1.72386, 25.557369], [4.963358, 4.232292, 25.871788], [3.488207, 2.967473, 27.972929], [6.431264, 5.760921, 27.947627], [4.958165, 4.267126, 30.083058], [3.491432, 1.735199, 30.364487], [6.497896, 4.530108, 0.994479], [5.028473, 1.997818, 1.27667], [3.560471, 0.50491, 3.413646], [6.489709, 3.299245, 3.384818], [5.022841, 2.03141, 5.490071], [6.486603, 4.539772, 5.805756], [3.552004, 0.828515, 7.70478], [4.974387, 2.968946, 23.317244], [3.512242, 1.36287, 21.443986], [6.450409, 4.189139, 21.086748], [4.986779, 2.55902, 19.204938], [5.00712, 5.409289, 18.862497], [6.461278, 3.758612, 16.964198], [4.973687, 1.325773, 16.630037], [5.020177, 4.934308, 14.721621], [3.532958, 2.524423, 14.34505], [5.000008, 0.839293, 12.517707], [5.010005, 3.694529, 12.141668], [3.539918, 2.061429, 10.289082], [6.47887, 4.905839, 9.916085], [5.012388, 3.295297, 8.04239], [0.561785, 5.438167, 23.655676], [0.564321, 1.726143, 25.552486], [-0.907589, 4.234299, 25.870904], [6.425032, 2.96819, 27.97724], [0.560532, 5.760428, 27.947567], [-0.911138, 4.26716, 30.084445], [6.42517, 1.735147, 30.367223], [0.627045, 4.530462, 0.994779], [7.96426, 1.997804, 1.278314], [6.494707, 0.504938, 3.413547], [0.620798, 3.299793, 3.385634], [7.957832, 2.032113, 5.487145], [0.617097, 4.53937, 5.80813], [6.484956, 0.8289, 7.700643], [7.906304, 2.96743, 23.322151], [6.440425, 1.353263, 21.437756], [0.569722, 4.211905, 21.069925], [7.918319, 2.565654, 19.194499], [-0.917351, 5.4088, 18.859268], [0.596838, 3.731216, 16.948962], [7.917226, 1.298165, 16.614168], [-0.904119, 4.9359, 14.717255], [6.461813, 2.491202, 14.383676], [7.927914, 0.861257, 12.500439], [-0.868121, 3.704686, 12.137697], [6.472303, 2.066778, 10.27287], [0.606347, 4.906112, 9.914365], [-0.858096, 3.297107, 8.03884], [2.04698, 5.175566, 16.790807]]}, "relaxed_by_dft_angstrom": {"symbols": ["Ti", "Ti", "Ti", "Ti", "Ti", "Ti", "Ti", "Ti", "Ti", "Ti", "Ti", "Ti", "Ti", "Ti", "Ti", "Ti", "Ti", "Ti", "Ti", "Ti", "Ti", "Ti", "Ti", "Ti", "Ti", "Ti", "Ti", "Ti", "Ti", "Ti", "Ti", "Ti", "Ti", "Ti", "Ti", "Ti", "Ti", "Ti", "Ti", "Ti", "Ti", "Ti", "Ti", "Ti", "Ti", "Ti", "Ti", "Ti", "Ti", "Ti", "Ti", "Ti", "Ti", "Ti", "Ti", "Ti", "Ti", "Ti", "Ti", "Ti", "Ti", "Ti", "Ti", "Ti", "Ti", "Ti", "Ti", "Ti", "Ti", "Ti", "Ti", "Ti", "Ti", "Ti", "Ti", "Ti", "Ti", "Ti", "Ti", "Ti", "Ti", "Ti", "Ti", "Ti", "N"], "cell": [[8.8053, 0.0, 0.0], [-1.46755, 5.287906, 0.0], [-0.073378, 0.969449, 31.313173]], "positions": [[3.501291, 5.424807, 23.658689], [3.499928, 1.718305, 25.552495], [2.030701, 4.226401, 25.871898], [0.560269, 2.960777, 27.976504], [3.495105, 5.752876, 27.946129], [2.024904, 4.265266, 30.084625], [0.553646, 1.733288, 30.36428], [3.561122, 4.532862, 0.995182], [2.090479, 2.000395, 1.274072], [0.620155, 0.512633, 3.412764], [3.554705, 3.303773, 3.382897], [2.085657, 2.04167, 5.48733], [3.548267, 4.549731, 5.804103], [0.61229, 0.841967, 7.6997], [2.040839, 2.958274, 23.318193], [0.563365, 1.351389, 21.44312], [3.510226, 4.183628, 21.084372], [2.037845, 2.501404, 19.222309], [2.057286, 5.409911, 18.836337], [3.508297, 3.732062, 16.944138], [2.064883, 1.320777, 16.636001], [2.048565, 4.929965, 14.744192], [0.582652, 2.512954, 14.369674], [2.06445, 0.863753, 12.504094], [2.061037, 3.716432, 12.136292], [0.599854, 2.074379, 10.278046], [3.541286, 4.91657, 9.9171], [2.076576, 3.307217, 8.040753], [6.438351, 5.427864, 23.661401], [6.436123, 1.715396, 25.556235], [4.965435, 4.221918, 25.873102], [3.494043, 2.960937, 27.97646], [6.429234, 5.753509, 27.945593], [4.959605, 4.265178, 30.085047], [3.488868, 1.733178, 30.364297], [6.496875, 4.53252, 0.995014], [5.025425, 2.000811, 1.274576], [3.554927, 0.512277, 3.413157], [6.490484, 3.304171, 3.382883], [5.019412, 2.042237, 5.486839], [6.484331, 4.547709, 5.805957], [3.546622, 0.838024, 7.700682], [4.975496, 2.959561, 23.317862], [3.514213, 1.337656, 21.440423], [6.451665, 4.180776, 21.092707], [4.99118, 2.541174, 19.210127], [5.003424, 5.415044, 18.865012], [6.458817, 3.743328, 16.967179], [4.980322, 1.322455, 16.630953], [5.016178, 4.930044, 14.712802], [3.536811, 2.552184, 14.358002], [4.996562, 0.846634, 12.506426], [5.011563, 3.703621, 12.132916], [3.534094, 2.076464, 10.277504], [6.475627, 4.911916, 9.914989], [5.008214, 3.305655, 8.040542], [0.56731, 5.423397, 23.660326], [0.567621, 1.719505, 25.553234], [-0.906349, 4.225251, 25.874206], [6.429971, 2.96184, 27.978278], [0.559459, 5.75221, 27.946583], [-0.910793, 4.26539, 30.084673], [6.423895, 1.733097, 30.36536], [0.62632, 4.532634, 0.994636], [7.960694, 2.000564, 1.274667], [6.489512, 0.511712, 3.412812], [0.620272, 3.304396, 3.382834], [7.955073, 2.040531, 5.486123], [0.612731, 4.548455, 5.805265], [6.483107, 0.839227, 7.69842], [7.906279, 2.960365, 23.322265], [6.445986, 1.335643, 21.437666], [0.576719, 4.201179, 21.08138], [7.916597, 2.557814, 19.204794], [-0.910835, 5.410176, 18.868112], [0.592608, 3.730125, 16.949306], [7.919534, 1.309281, 16.612367], [-0.89791, 4.925368, 14.715467], [6.462811, 2.496657, 14.37432], [7.928038, 0.866585, 12.495178], [-0.870517, 3.719082, 12.137582], [6.473693, 2.073739, 10.274234], [0.607628, 4.914942, 9.918703], [-0.859516, 3.309268, 8.038684], [2.052828, 5.170151, 16.790236]]}}, {"cell": "clean Σ7(0001) twist boundary", "k_mesh": [5, 5, 1], "energy_eV": -210364.32520815844, "stress_GPa": [[0.4088, 0.0046, 0.0438], [0.0046, 0.4026, -0.0083], [0.0438, -0.0083, -0.0734]], "total_site_moment_bohr_magnetons": 0.0, "start_made_by": "relaxation in the learned potential PET-MAD", "start_angstrom": {"symbols": ["Ti", "Ti", "Ti", "Ti", "Ti", "Ti", "Ti", "Ti", "Ti", "Ti", "Ti", "Ti", "Ti", "Ti", "Ti", "Ti", "Ti", "Ti", "Ti", "Ti", "Ti", "Ti", "Ti", "Ti", "Ti", "Ti", "Ti", "Ti", "Ti", "Ti", "Ti", "Ti", "Ti", "Ti", "Ti", "Ti", "Ti", "Ti", "Ti", "Ti", "Ti", "Ti", "Ti", "Ti", "Ti", "Ti", "Ti", "Ti", "Ti", "Ti", "Ti", "Ti", "Ti", "Ti", "Ti", "Ti", "Ti", "Ti", "Ti", "Ti", "Ti", "Ti", "Ti", "Ti", "Ti", "Ti", "Ti", "Ti", "Ti", "Ti", "Ti", "Ti", "Ti", "Ti", "Ti", "Ti", "Ti", "Ti", "Ti", "Ti", "Ti", "Ti", "Ti", "Ti"], "cell": [[7.33775, 2.541871, 0.0], [1.46755, 7.625613, 0.0], [-0.807153, 4.109358, 27.962689]], "positions": [[0.026623, 4.550749, 22.176398], [5.825414, 6.242931, 24.492771], [1.443164, 7.153359, 22.154396], [-0.039264, 6.23098, 24.472934], [2.839313, 9.519885, 22.172895], [1.373653, 8.772107, 24.494245], [2.772875, 4.527202, 22.146873], [2.87773, 11.276286, 24.491378], [4.385766, 6.988224, 22.151148], [2.867953, 6.221687, 24.470263], [5.801226, 9.612466, 22.259482], [4.328165, 8.735731, 24.47146], [7.204472, 12.22364, 22.175711], [5.783534, 11.327519, 24.471704], [-0.05712, 4.52746, 26.816563], [8.087363, 9.731562, 1.180415], [1.414667, 7.071048, 26.822029], [0.752149, 2.10999, 1.174958], [2.874695, 9.606024, 26.821847], [2.220345, 4.650887, 1.187647], [4.339095, 12.153985, 26.8162], [3.68633, 7.198532, 1.180938], [4.343913, 7.060491, 26.81604], [3.691148, 2.105037, 1.180778], [5.809898, 9.608135, 26.809331], [5.155548, 4.652999, 1.175131], [7.278094, 12.149033, 26.82202], [6.615577, 7.187975, 1.174949], [2.20483, 8.016091, 3.504207], [8.003621, 9.708273, 5.82058], [2.246709, 2.931503, 3.525274], [0.825771, 2.035382, 5.821267], [3.702078, 5.523291, 3.525518], [2.229017, 4.646557, 5.737496], [5.16229, 8.037336, 3.526715], [3.644477, 7.270799, 5.84583], [5.152513, 2.982736, 3.5056], [5.257368, 9.73182, 5.850105], [6.65659, 5.486916, 3.502733], [5.19093, 4.739137, 5.824083], [8.069507, 8.028043, 3.524044], [6.587079, 7.105664, 5.842582], [1.187914, 5.883676, 19.805427], [6.852117, 8.249996, 17.506863], [4.00826, 4.930708, 19.802612], [2.271343, 4.645324, 17.484077], [0.864103, 8.848567, 19.831449], [6.462654, 11.196822, 17.506618], [3.422934, 7.851151, 19.801925], [1.804136, 7.528878, 17.486944], [6.150036, 6.64869, 19.827175], [4.536603, 6.490963, 17.485551], [3.073543, 10.793614, 19.823926], [-0.062819, 2.831692, 17.508059], [5.809677, 9.610839, 19.71884], [4.107738, 9.386911, 17.505388], [1.18703, 5.976793, 15.156475], [6.843214, 8.282229, 12.840503], [3.912207, 4.888755, 15.156302], [2.230226, 4.648986, 12.827987], [8.110665, 11.428146, 15.162122], [6.428339, 11.178031, 12.840684], [3.492051, 7.798444, 15.161759], [1.814521, 7.558761, 12.834696], [6.215722, 6.700261, 15.162282], [4.538192, 6.460579, 12.835219], [1.601905, 3.080992, 15.156294], [-0.080422, 2.830876, 12.834856], [5.800017, 9.610037, 15.168991], [4.118037, 9.370268, 12.840676], [1.178126, 6.009026, 10.490115], [6.842329, 8.375347, 8.191551], [3.922505, 4.872112, 10.49159], [2.220566, 4.648183, 8.278138], [8.093062, 11.42733, 10.488919], [4.9567, 3.465408, 8.173052], [3.493641, 7.768059, 10.511427], [1.880207, 7.610332, 8.169803], [6.226108, 6.730145, 10.510034], [4.607309, 6.407872, 8.195053], [1.567589, 3.0622, 10.49036], [7.16614, 5.410455, 8.165529], [5.7589, 9.613698, 10.512901], [4.021983, 9.328314, 8.194366]]}, "relaxed_by_dft_angstrom": {"symbols": ["Ti", "Ti", "Ti", "Ti", "Ti", "Ti", "Ti", "Ti", "Ti", "Ti", "Ti", "Ti", "Ti", "Ti", "Ti", "Ti", "Ti", "Ti", "Ti", "Ti", "Ti", "Ti", "Ti", "Ti", "Ti", "Ti", "Ti", "Ti", "Ti", "Ti", "Ti", "Ti", "Ti", "Ti", "Ti", "Ti", "Ti", "Ti", "Ti", "Ti", "Ti", "Ti", "Ti", "Ti", "Ti", "Ti", "Ti", "Ti", "Ti", "Ti", "Ti", "Ti", "Ti", "Ti", "Ti", "Ti", "Ti", "Ti", "Ti", "Ti", "Ti", "Ti", "Ti", "Ti", "Ti", "Ti", "Ti", "Ti", "Ti", "Ti", "Ti", "Ti", "Ti", "Ti", "Ti", "Ti", "Ti", "Ti", "Ti", "Ti", "Ti", "Ti", "Ti", "Ti"], "cell": [[7.33775, 2.541871, 0.0], [1.46755, 7.625613, 0.0], [-0.807153, 4.109358, 27.962689]], "positions": [[0.007538, 4.531087, 22.194856], [5.830472, 6.239214, 24.503041], [1.451933, 7.139139, 22.212168], [-0.025719, 6.205534, 24.46635], [2.840224, 9.545436, 22.193443], [1.378052, 8.770845, 24.504069], [2.784829, 4.533236, 22.210653], [2.882158, 11.272352, 24.502992], [4.376082, 6.989799, 22.211891], [2.869798, 6.218972, 24.490351], [5.806058, 9.609981, 22.290383], [4.308313, 8.737464, 24.465899], [7.233891, 12.211301, 22.194242], [5.804477, 11.345759, 24.466899], [-0.050602, 4.526741, 26.825124], [8.080845, 9.732282, 1.171854], [1.408092, 7.073894, 26.839852], [0.749481, 2.105907, 1.159146], [2.868053, 9.599207, 26.83786], [2.221505, 4.652288, 1.194995], [4.342495, 12.149384, 26.834923], [3.684075, 7.195319, 1.170644], [4.346168, 7.063703, 26.826334], [3.687748, 2.109639, 1.162055], [5.808738, 9.606734, 26.801983], [5.16219, 4.659815, 1.159118], [7.280762, 12.153115, 26.837832], [6.622151, 7.185128, 1.157126], [2.199771, 8.019809, 3.493937], [8.022705, 9.727936, 5.802122], [2.225766, 2.913264, 3.530079], [0.796352, 2.047722, 5.802736], [3.72193, 5.521559, 3.531079], [2.224185, 4.649041, 5.706595], [5.160445, 8.040051, 3.506627], [3.654161, 7.269223, 5.785087], [5.148085, 2.986671, 3.493986], [5.245414, 9.725786, 5.786325], [6.652191, 5.488178, 3.492909], [5.190019, 4.713587, 5.803535], [8.055962, 8.053489, 3.530628], [6.578311, 7.119883, 5.78481], [1.196551, 5.907739, 19.784879], [6.871194, 8.244237, 17.512423], [3.976363, 4.930169, 19.78408], [2.26679, 4.645786, 17.474254], [0.855242, 8.858607, 19.767669], [6.449977, 11.221532, 17.511423], [3.433357, 7.825809, 19.783466], [1.798564, 7.526868, 17.47533], [6.159613, 6.646559, 19.766432], [4.530526, 6.489388, 17.475281], [3.060123, 10.783664, 19.766154], [-0.06554, 2.829856, 17.487971], [5.804268, 9.610326, 19.68794], [4.085717, 9.368309, 17.511972], [1.190667, 5.967999, 15.140462], [6.839576, 8.291023, 12.856516], [3.911244, 4.893536, 15.140491], [2.229669, 4.650717, 12.820639], [8.1058, 11.425136, 15.143399], [6.421177, 11.177827, 12.858508], [3.485732, 7.800195, 15.153199], [1.815423, 7.554941, 12.844989], [6.21482, 6.704081, 15.151989], [4.544511, 6.458828, 12.843779], [1.609066, 3.081195, 15.13847], [-0.075557, 2.833887, 12.853579], [5.800575, 9.608305, 15.176339], [4.118999, 9.365486, 12.856487], [1.159049, 6.014785, 10.484555], [6.833692, 8.351283, 8.212099], [3.944527, 4.890713, 10.485006], [2.225975, 4.648697, 8.309038], [8.095783, 11.429166, 10.509007], [4.970121, 3.475358, 8.230824], [3.499718, 7.769634, 10.521697], [1.87063, 7.612464, 8.230546], [6.23168, 6.732154, 10.521648], [4.596886, 6.433213, 8.213512], [1.580266, 3.03749, 10.485555], [7.175001, 5.400415, 8.229309], [5.763454, 9.613237, 10.522724], [4.05388, 9.328853, 8.212898]]}}, {"cell": "Σ7(0001) twist boundary with one N", "site": "interstitial, 6 neighbours at 2.05–2.07 Å and the next at 3.62", "energy_from_the_grain_eV": -0.046, "k_mesh": [5, 5, 1], "energy_eV": -210753.45532164932, "stress_GPa": [[0.1331, -0.018, 0.0664], [-0.018, 0.1506, 0.0298], [0.0664, 0.0298, -0.5936]], "total_site_moment_bohr_magnetons": 0.0, "start_made_by": "relaxation in the learned potential PET-MAD", "start_angstrom": {"symbols": ["Ti", "Ti", "Ti", "Ti", "Ti", "Ti", "Ti", "Ti", "Ti", "Ti", "Ti", "Ti", "Ti", "Ti", "Ti", "Ti", "Ti", "Ti", "Ti", "Ti", "Ti", "Ti", "Ti", "Ti", "Ti", "Ti", "Ti", "Ti", "Ti", "Ti", "Ti", "Ti", "Ti", "Ti", "Ti", "Ti", "Ti", "Ti", "Ti", "Ti", "Ti", "Ti", "Ti", "Ti", "Ti", "Ti", "Ti", "Ti", "Ti", "Ti", "Ti", "Ti", "Ti", "Ti", "Ti", "Ti", "Ti", "Ti", "Ti", "Ti", "Ti", "Ti", "Ti", "Ti", "Ti", "Ti", "Ti", "Ti", "Ti", "Ti", "Ti", "Ti", "Ti", "Ti", "Ti", "Ti", "Ti", "Ti", "Ti", "Ti", "Ti", "Ti", "Ti", "Ti", "N"], "cell": [[7.33775, 2.541871, 0.0], [1.46755, 7.625613, 0.0], [-0.807153, 4.109358, 27.962689]], "positions": [[0.013417, 4.512377, 22.177924], [5.82779, 6.275694, 24.487962], [1.463698, 7.126701, 22.216028], [-0.015112, 6.228316, 24.435205], [2.854742, 9.545678, 22.177802], [1.369348, 8.777453, 24.472501], [2.793957, 4.519112, 22.204973], [2.884692, 11.274768, 24.495724], [4.382373, 6.97951, 22.200108], [2.907441, 6.202666, 24.480982], [5.810368, 9.587559, 22.27361], [4.282285, 8.722823, 24.453241], [7.246091, 12.203649, 22.196464], [5.828045, 11.317507, 24.440589], [-0.052726, 4.497054, 26.849261], [8.067439, 9.754274, 1.195108], [1.380211, 7.104928, 26.882756], [0.747736, 2.107156, 1.17972], [2.891751, 9.626455, 26.862815], [2.213732, 4.672172, 1.212761], [4.305312, 12.170025, 26.857968], [3.674848, 7.204346, 1.189831], [4.338445, 7.069747, 26.840907], [3.688418, 2.118147, 1.18477], [5.824469, 9.608548, 26.854037], [5.143817, 4.658575, 1.187078], [7.263912, 12.141054, 26.882816], [6.60235, 7.192293, 1.176493], [2.191349, 8.017624, 3.520321], [8.01721, 9.736733, 5.824983], [2.220634, 2.923561, 3.554756], [0.793819, 2.054395, 5.817463], [3.721587, 5.533923, 3.557333], [2.215375, 4.657991, 5.723067], [5.144147, 8.05222, 3.532222], [3.649398, 7.274149, 5.809034], [5.140661, 2.994409, 3.518824], [5.238821, 9.734787, 5.805169], [6.645733, 5.49364, 3.520587], [5.184434, 4.718278, 5.82632], [8.040996, 8.062527, 3.555856], [6.568129, 7.124809, 5.804733], [1.204199, 5.910888, 19.76798], [6.875815, 8.244232, 17.502271], [3.980752, 4.931207, 19.770048], [2.271828, 4.645429, 17.467864], [0.865318, 8.861052, 19.753673], [6.454729, 11.223232, 17.501639], [3.44591, 7.825762, 19.764397], [1.80267, 7.527893, 17.469897], [6.170639, 6.646356, 19.749267], [4.534832, 6.489577, 17.467427], [3.070111, 10.779302, 19.751493], [-0.061233, 2.82987, 17.479259], [5.812577, 9.609132, 19.666138], [4.089498, 9.368817, 17.499857], [1.195229, 5.969286, 15.136313], [6.84212, 8.291188, 12.859066], [3.915292, 4.895628, 15.136491], [2.232775, 4.650312, 12.822793], [8.111748, 11.427283, 15.139722], [6.424345, 11.178136, 12.86055], [3.490487, 7.801476, 15.148241], [1.817591, 7.554612, 12.848745], [6.21875, 6.705258, 15.146921], [4.546918, 6.459054, 12.846165], [1.613757, 3.083923, 15.133515], [-0.071934, 2.83326, 12.855335], [5.805639, 9.610243, 15.170319], [4.121484, 9.366335, 12.858333], [1.162083, 6.013769, 10.493898], [6.83765, 8.349009, 8.228512], [3.946549, 4.891327, 10.492085], [2.229171, 4.647329, 8.318928], [8.098088, 11.428714, 10.516795], [4.97388, 3.471714, 8.243409], [3.50259, 7.77103, 10.530674], [1.872406, 7.60736, 8.250866], [6.235055, 6.732155, 10.529075], [4.599548, 6.433658, 8.225497], [1.582719, 3.037951, 10.491547], [7.174797, 5.398862, 8.241921], [5.765226, 9.613157, 10.52947], [4.055391, 9.326477, 8.224095], [7.257756, 10.465342, 25.659126]]}, "relaxed_by_dft_angstrom": {"symbols": ["Ti", "Ti", "Ti", "Ti", "Ti", "Ti", "Ti", "Ti", "Ti", "Ti", "Ti", "Ti", "Ti", "Ti", "Ti", "Ti", "Ti", "Ti", "Ti", "Ti", "Ti", "Ti", "Ti", "Ti", "Ti", "Ti", "Ti", "Ti", "Ti", "Ti", "Ti", "Ti", "Ti", "Ti", "Ti", "Ti", "Ti", "Ti", "Ti", "Ti", "Ti", "Ti", "Ti", "Ti", "Ti", "Ti", "Ti", "Ti", "Ti", "Ti", "Ti", "Ti", "Ti", "Ti", "Ti", "Ti", "Ti", "Ti", "Ti", "Ti", "Ti", "Ti", "Ti", "Ti", "Ti", "Ti", "Ti", "Ti", "Ti", "Ti", "Ti", "Ti", "Ti", "Ti", "Ti", "Ti", "Ti", "Ti", "Ti", "Ti", "Ti", "Ti", "Ti", "Ti", "N"], "cell": [[7.33775, 2.541871, 0.0], [1.46755, 7.625613, 0.0], [-0.807153, 4.109358, 27.962689]], "positions": [[0.022728, 4.540416, 22.181606], [5.829741, 6.264163, 24.46337], [1.462259, 7.132731, 22.208158], [-0.031887, 6.235976, 24.461846], [2.838982, 9.556436, 22.167782], [1.375618, 8.775195, 24.480883], [2.798329, 4.517979, 22.198788], [2.883669, 11.27601, 24.49653], [4.375275, 6.987371, 22.176821], [2.897677, 6.202891, 24.450938], [5.811595, 9.595195, 22.263035], [4.292604, 8.734209, 24.429939], [7.239631, 12.209944, 22.183185], [5.832433, 11.316078, 24.455003], [-0.061749, 4.498039, 26.876589], [8.062567, 9.736078, 1.193942], [1.386508, 7.085613, 26.869825], [0.748049, 2.09447, 1.18277], [2.887498, 9.610803, 26.887119], [2.213835, 4.664336, 1.211398], [4.317349, 12.166826, 26.888006], [3.676244, 7.197312, 1.212182], [4.339629, 7.067577, 26.84399], [3.685754, 2.122993, 1.187953], [5.813001, 9.610429, 26.851338], [5.154759, 4.650588, 1.190293], [7.269, 12.130702, 26.861865], [6.603499, 7.190575, 1.18274], [2.189469, 8.018861, 3.529537], [8.016141, 9.733069, 5.829454], [2.220206, 2.920348, 3.549708], [0.79395, 2.055852, 5.818303], [3.721123, 5.525917, 3.562163], [2.215832, 4.657833, 5.723274], [5.150181, 8.05003, 3.542504], [3.650319, 7.278918, 5.81592], [5.144721, 2.991994, 3.52337], [5.237139, 9.737525, 5.804317], [6.646638, 5.494455, 3.519576], [5.186643, 4.720799, 5.829231], [8.047988, 8.062718, 3.551961], [6.568973, 7.127802, 5.801124], [1.206341, 5.915246, 19.776876], [6.878394, 8.243906, 17.501595], [3.981597, 4.931637, 19.772576], [2.273503, 4.651685, 17.467723], [0.862814, 8.866035, 19.750584], [6.454002, 11.22604, 17.499869], [3.441711, 7.832806, 19.75745], [1.800237, 7.529488, 17.469381], [6.171125, 6.647669, 19.752631], [4.539061, 6.49222, 17.466738], [3.065326, 10.782511, 19.745623], [-0.060403, 2.832509, 17.479955], [5.809429, 9.612647, 19.668002], [4.092623, 9.372957, 17.495836], [1.195133, 5.970707, 15.137943], [6.842743, 8.291434, 12.85672], [3.91497, 4.894714, 15.137346], [2.232544, 4.651309, 12.822076], [8.110591, 11.426978, 15.13917], [6.424489, 11.178332, 12.85946], [3.488727, 7.801278, 15.148983], [1.81939, 7.555966, 12.84669], [6.21763, 6.705825, 15.147419], [4.547934, 6.459632, 12.845049], [1.613201, 3.085574, 15.134581], [-0.071535, 2.834986, 12.854132], [5.806698, 9.6096, 15.170998], [4.122857, 9.36724, 12.85733], [1.162953, 6.013584, 10.493976], [6.836486, 8.349181, 8.223147], [3.944754, 4.88883, 10.494997], [2.227413, 4.647082, 8.318224], [8.096976, 11.429776, 10.513531], [4.972765, 3.47269, 8.242169], [3.50248, 7.769762, 10.530845], [1.870634, 7.611828, 8.246809], [6.236209, 6.731026, 10.52774], [4.597849, 6.429561, 8.228566], [1.583032, 3.036741, 10.492902], [7.173585, 5.397143, 8.239829], [5.765773, 9.612022, 10.528637], [4.0552, 9.327282, 8.220872], [7.264739, 10.449737, 25.666404]]}}, {"cell": "Σ7(0001) twist boundary with one N", "site": "interstitial, 6 neighbours at 2.06 Å and the next at 3.61", "energy_from_the_grain_eV": -0.034, "k_mesh": [5, 5, 1], "energy_eV": -210753.44229110362, "stress_GPa": [[0.1263, 0.0052, 0.0336], [0.0052, 0.1644, 0.0049], [0.0336, 0.0049, -0.6036]], "total_site_moment_bohr_magnetons": 0.0, "start_made_by": "relaxation in the learned potential PET-MAD", "start_angstrom": {"symbols": ["Ti", "Ti", "Ti", "Ti", "Ti", "Ti", "Ti", "Ti", "Ti", "Ti", "Ti", "Ti", "Ti", "Ti", "Ti", "Ti", "Ti", "Ti", "Ti", "Ti", "Ti", "Ti", "Ti", "Ti", "Ti", "Ti", "Ti", "Ti", "Ti", "Ti", "Ti", "Ti", "Ti", "Ti", "Ti", "Ti", "Ti", "Ti", "Ti", "Ti", "Ti", "Ti", "Ti", "Ti", "Ti", "Ti", "Ti", "Ti", "Ti", "Ti", "Ti", "Ti", "Ti", "Ti", "Ti", "Ti", "Ti", "Ti", "Ti", "Ti", "Ti", "Ti", "Ti", "Ti", "Ti", "Ti", "Ti", "Ti", "Ti", "Ti", "Ti", "Ti", "Ti", "Ti", "Ti", "Ti", "Ti", "Ti", "Ti", "Ti", "Ti", "Ti", "Ti", "Ti", "N"], "cell": [[7.33775, 2.541871, 0.0], [1.46755, 7.625613, 0.0], [-0.807153, 4.109358, 27.962689]], "positions": [[-0.002169, 4.542927, 22.213714], [5.818315, 6.249858, 24.511945], [1.442721, 7.144216, 22.229088], [-0.039535, 6.218775, 24.476378], [2.83033, 9.551925, 22.202166], [1.366696, 8.783008, 24.513326], [2.775414, 4.541575, 22.218921], [2.872154, 11.282818, 24.509249], [4.370938, 6.993444, 22.224713], [2.857053, 6.229239, 24.499415], [5.796265, 9.621001, 22.302238], [4.295409, 8.747083, 24.472913], [7.229428, 12.217695, 22.205749], [5.791724, 11.358477, 24.47567], [-0.062725, 4.537685, 26.827416], [8.067958, 9.74352, 1.169454], [1.395739, 7.084186, 26.843139], [0.732947, 2.117797, 1.156413], [2.855623, 9.610128, 26.838909], [2.206015, 4.665372, 1.192531], [4.330393, 12.160229, 26.837035], [3.670151, 7.209062, 1.167266], [4.333664, 7.074791, 26.827813], [3.674777, 2.12164, 1.158561], [5.795396, 9.617644, 26.804216], [5.147974, 4.672184, 1.155536], [7.267504, 12.163069, 26.840108], [6.608102, 7.197089, 1.157728], [2.185599, 8.029017, 3.488146], [8.01499, 9.742799, 5.793384], [2.212274, 2.921952, 3.519541], [0.78463, 2.055698, 5.783532], [3.70394, 5.529124, 3.518805], [2.20352, 4.656392, 5.691537], [5.146526, 8.047875, 3.500827], [3.641751, 7.265384, 5.768821], [5.136428, 2.996278, 3.484789], [5.229462, 9.736313, 5.758221], [6.638371, 5.501217, 3.491601], [5.171036, 4.719899, 5.781725], [8.036142, 8.064036, 3.525233], [6.553177, 7.127503, 5.790753], [1.205354, 5.904571, 19.808494], [6.877517, 8.234826, 17.5399], [3.983146, 4.922424, 19.801828], [2.275569, 4.647165, 17.499365], [0.859105, 8.855747, 19.785955], [6.44829, 11.21377, 17.534926], [3.437157, 7.822102, 19.797556], [1.800752, 7.522912, 17.50199], [6.168663, 6.636447, 19.79218], [4.540429, 6.478758, 17.501746], [3.073498, 10.774793, 19.774735], [-0.059492, 2.825515, 17.513695], [5.812609, 9.599372, 19.708037], [4.091946, 9.359028, 17.535524], [1.191145, 5.955722, 15.168413], [6.853101, 8.284423, 12.875756], [3.921157, 4.89044, 15.157787], [2.259282, 4.675402, 12.850103], [8.108567, 11.428179, 15.158978], [6.399973, 11.171478, 12.881233], [3.495862, 7.784235, 15.169087], [1.825732, 7.568441, 12.898054], [6.221617, 6.709076, 15.175201], [4.57652, 6.422596, 12.864451], [1.62693, 3.081246, 15.154668], [-0.037017, 2.817827, 12.89475], [5.821705, 9.602763, 15.199085], [4.111096, 9.346982, 12.900029], [1.173598, 5.971532, 10.47584], [6.870389, 8.337669, 8.218222], [3.969346, 4.885415, 10.476202], [2.263806, 4.64879, 8.287105], [8.138466, 11.427205, 10.479051], [4.988468, 3.472775, 8.211114], [3.496955, 7.782864, 10.488978], [1.8813, 7.590732, 8.234701], [6.234863, 6.748352, 10.51242], [4.619611, 6.430747, 8.197021], [1.614041, 3.014431, 10.453355], [7.209211, 5.398971, 8.242609], [5.825319, 9.605953, 10.507536], [4.098314, 9.316603, 8.202347], [2.452661, 9.114146, 11.675299]]}, "relaxed_by_dft_angstrom": {"symbols": ["Ti", "Ti", "Ti", "Ti", "Ti", "Ti", "Ti", "Ti", "Ti", "Ti", "Ti", "Ti", "Ti", "Ti", "Ti", "Ti", "Ti", "Ti", "Ti", "Ti", "Ti", "Ti", "Ti", "Ti", "Ti", "Ti", "Ti", "Ti", "Ti", "Ti", "Ti", "Ti", "Ti", "Ti", "Ti", "Ti", "Ti", "Ti", "Ti", "Ti", "Ti", "Ti", "Ti", "Ti", "Ti", "Ti", "Ti", "Ti", "Ti", "Ti", "Ti", "Ti", "Ti", "Ti", "Ti", "Ti", "Ti", "Ti", "Ti", "Ti", "Ti", "Ti", "Ti", "Ti", "Ti", "Ti", "Ti", "Ti", "Ti", "Ti", "Ti", "Ti", "Ti", "Ti", "Ti", "Ti", "Ti", "Ti", "Ti", "Ti", "Ti", "Ti", "Ti", "Ti", "N"], "cell": [[7.33775, 2.541871, 0.0], [1.46755, 7.625613, 0.0], [-0.807153, 4.109358, 27.962689]], "positions": [[-0.000182, 4.542862, 22.213288], [5.820829, 6.247876, 24.510906], [1.44407, 7.143649, 22.23018], [-0.036762, 6.215372, 24.479055], [2.830982, 9.553922, 22.1991], [1.368842, 8.780286, 24.510746], [2.775029, 4.5419, 22.220186], [2.874475, 11.279391, 24.508237], [4.367197, 6.992615, 22.225964], [2.860315, 6.224753, 24.495678], [5.796113, 9.617562, 22.304205], [4.296597, 8.745168, 24.473983], [7.226741, 12.217246, 22.202551], [5.795384, 11.354146, 24.476647], [-0.060792, 4.534509, 26.82761], [8.070568, 9.741312, 1.169236], [1.397516, 7.083245, 26.841637], [0.736365, 2.113197, 1.157008], [2.856583, 9.608576, 26.838337], [2.208601, 4.659884, 1.189735], [4.331659, 12.156958, 26.835905], [3.670166, 7.205929, 1.166346], [4.336234, 7.072502, 26.827836], [3.677036, 2.119371, 1.156825], [5.797294, 9.615769, 26.803657], [5.151498, 4.669336, 1.154], [7.269596, 12.161244, 26.837878], [6.610904, 7.193058, 1.154237], [2.188672, 8.029649, 3.491531], [8.014524, 9.745447, 5.793315], [2.211763, 2.921057, 3.519339], [0.787606, 2.059197, 5.794812], [3.710361, 5.529671, 3.514725], [2.212236, 4.661257, 5.685782], [5.150897, 8.046938, 3.497509], [3.652188, 7.270524, 5.764232], [5.136407, 2.995373, 3.484035], [5.233951, 9.734585, 5.760089], [6.644476, 5.498133, 3.488457], [5.17592, 4.723614, 5.782007], [8.044771, 8.067217, 3.517663], [6.569205, 7.133415, 5.766779], [1.204681, 5.908177, 19.81365], [6.878544, 8.239884, 17.541766], [3.985597, 4.922311, 19.809727], [2.272424, 4.648563, 17.508715], [0.860609, 8.854323, 19.785472], [6.455086, 11.207734, 17.541827], [3.442043, 7.823965, 19.799033], [1.809781, 7.522204, 17.501894], [6.170218, 6.635136, 19.794857], [4.547299, 6.484941, 17.511252], [3.068091, 10.776686, 19.776825], [-0.060001, 2.827072, 17.514968], [5.808848, 9.601647, 19.713687], [4.098395, 9.366225, 17.532342], [1.18753, 5.965709, 15.170505], [6.852982, 8.279602, 12.871823], [3.921743, 4.890655, 15.18403], [2.249986, 4.669463, 12.881532], [8.107798, 11.425277, 15.167715], [6.41069, 11.167609, 12.911942], [3.498148, 7.783128, 15.174134], [1.828574, 7.560671, 12.884587], [6.231751, 6.705934, 15.177938], [4.573207, 6.437278, 12.89425], [1.628185, 3.08308, 15.161523], [-0.04619, 2.815631, 12.885529], [5.812887, 9.592136, 15.19615], [4.114366, 9.353456, 12.885145], [1.176328, 5.970756, 10.447469], [6.861808, 8.343202, 8.188263], [3.950152, 4.878876, 10.478651], [2.257846, 4.640116, 8.277764], [8.128346, 11.418928, 10.489959], [4.996193, 3.485781, 8.211183], [3.489542, 7.780895, 10.506406], [1.878793, 7.610694, 8.221984], [6.215895, 6.735664, 10.484242], [4.599971, 6.430217, 8.194613], [1.592751, 3.022251, 10.463125], [7.194758, 5.408554, 8.227205], [5.809734, 9.613031, 10.482008], [4.092487, 9.32253, 8.206724], [2.44896, 9.114638, 11.690186]]}}, {"cell": "Σ7(0001) twist boundary with one N", "site": "interstitial, 6 neighbours at 2.06 Å and the next at 3.54", "energy_from_the_grain_eV": 0.074, "k_mesh": [5, 5, 1], "energy_eV": -210753.33812755017, "stress_GPa": [[0.1533, 0.0045, 0.0426], [0.0045, 0.1436, -0.0006], [0.0426, -0.0006, -0.4353]], "total_site_moment_bohr_magnetons": 0.0, "start_made_by": "relaxation in the learned potential PET-MAD", "start_angstrom": {"symbols": ["Ti", "Ti", "Ti", "Ti", "Ti", "Ti", "Ti", "Ti", "Ti", "Ti", "Ti", "Ti", "Ti", "Ti", "Ti", "Ti", "Ti", "Ti", "Ti", "Ti", "Ti", "Ti", "Ti", "Ti", "Ti", "Ti", "Ti", "Ti", "Ti", "Ti", "Ti", "Ti", "Ti", "Ti", "Ti", "Ti", "Ti", "Ti", "Ti", "Ti", "Ti", "Ti", "Ti", "Ti", "Ti", "Ti", "Ti", "Ti", "Ti", "Ti", "Ti", "Ti", "Ti", "Ti", "Ti", "Ti", "Ti", "Ti", "Ti", "Ti", "Ti", "Ti", "Ti", "Ti", "Ti", "Ti", "Ti", "Ti", "Ti", "Ti", "Ti", "Ti", "Ti", "Ti", "Ti", "Ti", "Ti", "Ti", "Ti", "Ti", "Ti", "Ti", "Ti", "Ti", "N"], "cell": [[7.33775, 2.541871, 0.0], [1.46755, 7.625613, 0.0], [-0.807153, 4.109358, 27.962689]], "positions": [[0.003942, 4.539324, 22.225498], [5.825832, 6.242247, 24.530856], [1.453841, 7.153106, 22.234286], [-0.037184, 6.216256, 24.484567], [2.839984, 9.546286, 22.216439], [1.377501, 8.77962, 24.531273], [2.769431, 4.534677, 22.230877], [2.876512, 11.280621, 24.52974], [4.384517, 6.981288, 22.231732], [2.864777, 6.225262, 24.516464], [5.80381, 9.616004, 22.288178], [4.309232, 8.748201, 24.484137], [7.230411, 12.214124, 22.221217], [5.801017, 11.346672, 24.485096], [-0.053652, 4.533816, 26.842337], [8.077484, 9.73963, 1.186173], [1.40423, 7.077918, 26.856613], [0.745955, 2.113186, 1.172384], [2.86585, 9.605325, 26.854719], [2.218469, 4.660406, 1.2099], [4.341871, 12.155242, 26.851663], [3.681112, 7.20365, 1.185046], [4.341784, 7.071758, 26.842262], [3.685426, 2.117573, 1.175777], [5.805167, 9.612882, 26.817531], [5.15911, 4.667083, 1.172737], [7.27671, 12.157934, 26.855335], [6.619116, 7.192271, 1.17167], [2.197461, 8.023379, 3.50234], [8.022243, 9.73361, 5.809382], [2.223797, 2.917943, 3.53782], [0.79689, 2.051633, 5.803936], [3.720007, 5.526162, 3.539081], [2.221059, 4.652761, 5.710957], [5.157515, 8.044355, 3.515231], [3.653053, 7.270488, 5.791966], [5.14717, 2.991702, 3.502015], [5.243129, 9.730716, 5.787385], [6.650252, 5.493512, 3.50143], [5.188307, 4.716539, 5.807461], [8.051708, 8.059017, 3.539549], [6.573871, 7.122265, 5.792091], [1.210803, 5.912196, 19.818339], [6.839553, 8.242054, 17.500779], [3.97105, 4.939164, 19.818228], [2.265796, 4.672152, 17.441828], [0.837082, 8.878777, 19.796873], [6.47117, 11.188125, 17.498549], [3.432756, 7.818261, 19.81513], [1.826337, 7.520968, 17.445809], [6.191836, 6.653281, 19.798731], [4.516211, 6.471018, 17.442942], [3.061626, 10.753582, 19.791135], [-0.061879, 2.829233, 17.494459], [5.808689, 9.608318, 19.696467], [4.106944, 9.397751, 17.498455], [1.186868, 5.975453, 15.136094], [6.834649, 8.286876, 12.84554], [3.912652, 4.881979, 15.134827], [2.230091, 4.647827, 12.808938], [8.109939, 11.436337, 15.136087], [6.431197, 11.168911, 12.846759], [3.501333, 7.802847, 15.148885], [1.821817, 7.554168, 12.835384], [6.229468, 6.700234, 15.143653], [4.548486, 6.45194, 12.832284], [1.604888, 3.074533, 15.131473], [-0.071213, 2.830438, 12.842756], [5.8054, 9.608312, 15.171123], [4.124655, 9.371116, 12.844579], [1.164081, 6.0117, 10.482714], [6.842218, 8.346922, 8.213707], [3.948766, 4.887189, 10.480215], [2.232609, 4.643953, 8.306181], [8.10051, 11.42623, 10.50133], [4.977814, 3.468367, 8.224465], [3.506684, 7.767955, 10.519004], [1.877175, 7.603877, 8.235934], [6.23745, 6.728566, 10.514273], [4.603242, 6.429686, 8.20946], [1.58365, 3.034401, 10.476692], [7.178715, 5.395699, 8.225639], [5.767413, 9.611235, 10.514478], [4.059633, 9.322633, 8.20778], [2.87601, 6.223491, 18.664725]]}, "relaxed_by_dft_angstrom": {"symbols": ["Ti", "Ti", "Ti", "Ti", "Ti", "Ti", "Ti", "Ti", "Ti", "Ti", "Ti", "Ti", "Ti", "Ti", "Ti", "Ti", "Ti", "Ti", "Ti", "Ti", "Ti", "Ti", "Ti", "Ti", "Ti", "Ti", "Ti", "Ti", "Ti", "Ti", "Ti", "Ti", "Ti", "Ti", "Ti", "Ti", "Ti", "Ti", "Ti", "Ti", "Ti", "Ti", "Ti", "Ti", "Ti", "Ti", "Ti", "Ti", "Ti", "Ti", "Ti", "Ti", "Ti", "Ti", "Ti", "Ti", "Ti", "Ti", "Ti", "Ti", "Ti", "Ti", "Ti", "Ti", "Ti", "Ti", "Ti", "Ti", "Ti", "Ti", "Ti", "Ti", "Ti", "Ti", "Ti", "Ti", "Ti", "Ti", "Ti", "Ti", "Ti", "Ti", "Ti", "Ti", "N"], "cell": [[7.33775, 2.541871, 0.0], [1.46755, 7.625613, 0.0], [-0.807153, 4.109358, 27.962689]], "positions": [[0.011032, 4.532859, 22.215149], [5.828872, 6.244168, 24.534373], [1.458861, 7.153977, 22.238681], [-0.029695, 6.213824, 24.480718], [2.833907, 9.546119, 22.213179], [1.375689, 8.775908, 24.53589], [2.767343, 4.539724, 22.233496], [2.880458, 11.276056, 24.533283], [4.378254, 6.978929, 22.238209], [2.867277, 6.223269, 24.500348], [5.803162, 9.613307, 22.281393], [4.309823, 8.741408, 24.479758], [7.230772, 12.219925, 22.212855], [5.800146, 11.347174, 24.480995], [-0.052025, 4.533397, 26.839049], [8.078137, 9.737398, 1.184797], [1.402567, 7.078273, 26.856268], [0.746942, 2.110036, 1.172044], [2.866549, 9.604308, 26.851807], [2.2189, 4.655965, 1.208485], [4.343979, 12.151845, 26.850301], [3.681113, 7.200037, 1.182925], [4.344869, 7.072968, 26.842021], [3.685853, 2.114685, 1.171859], [5.806447, 9.612768, 26.814025], [5.159914, 4.664638, 1.170891], [7.277555, 12.157625, 26.851232], [6.620329, 7.18905, 1.168372], [2.196967, 8.024692, 3.503308], [8.022216, 9.732294, 5.811203], [2.223807, 2.918465, 3.536973], [0.794465, 2.054182, 5.810169], [3.718493, 5.526954, 3.536437], [2.220975, 4.655139, 5.711855], [5.15887, 8.044178, 3.518559], [3.654166, 7.27786, 5.788866], [5.145417, 2.992663, 3.50171], [5.244304, 9.727584, 5.787683], [6.65037, 5.494155, 3.501255], [5.183552, 4.717824, 5.808269], [8.053353, 8.058809, 3.536952], [6.571661, 7.125409, 5.786748], [1.202288, 5.902763, 19.828106], [6.843607, 8.245444, 17.471147], [3.983296, 4.93425, 19.823967], [2.2748, 4.657408, 17.467418], [0.826967, 8.874704, 19.816524], [6.467596, 11.193583, 17.468709], [3.430541, 7.828217, 19.823733], [1.810596, 7.515795, 17.467557], [6.189788, 6.664751, 19.816127], [4.520799, 6.488421, 17.467982], [3.060644, 10.751426, 19.815523], [-0.064042, 2.830437, 17.505704], [5.806502, 9.611676, 19.670472], [4.104931, 9.395168, 17.470723], [1.184723, 5.968973, 15.144515], [6.846898, 8.282036, 12.838289], [3.921069, 4.881238, 15.144389], [2.239043, 4.64687, 12.816411], [8.118009, 11.427037, 15.135549], [6.430814, 11.179905, 12.84108], [3.496717, 7.807759, 15.155746], [1.819564, 7.550252, 12.840043], [6.219959, 6.695083, 15.143918], [4.550785, 6.459997, 12.838029], [1.607518, 3.083783, 15.131188], [-0.069444, 2.833248, 12.845191], [5.806143, 9.60674, 15.138019], [4.118838, 9.365556, 12.838735], [1.167339, 6.009534, 10.485281], [6.841471, 8.347333, 8.20976], [3.94879, 4.888449, 10.484691], [2.23154, 4.645209, 8.30487], [8.105162, 11.422955, 10.500209], [4.978221, 3.473631, 8.229149], [3.504326, 7.766814, 10.521105], [1.872855, 7.611266, 8.230079], [6.230917, 6.727018, 10.515289], [4.596263, 6.431004, 8.210105], [1.58732, 3.041996, 10.481922], [7.177624, 5.396204, 8.232792], [5.769578, 9.611056, 10.512797], [4.057918, 9.328194, 8.20935], [2.86897, 6.221167, 18.66327]]}}], "run_times": ["r²SCAN lattice constants in the DFT code (2 atoms): 86 s on 16 vCPUs (Intel Xeon).", "r²SCAN equation of state in the DFT code (2 atoms): 23 s on 16 vCPUs (Intel Xeon).", "vibrations with the learned potential PET-MAD (96 atoms): 45 s on 16 vCPUs (AMD EPYC).", "search for sites, and vibrations, with the learned potential PET-MAD, 4 runs (84 to 112 atoms): 220 to 524 s each on 16 vCPUs (AMD EPYC).", "r²SCAN relaxation, 14 runs (84 to 113 atoms): 31 to 859 s each on 16 vCPUs (AMD EPYC, Intel Xeon).", "search for the boundary's structure with the learned potential PET-MAD, 3 runs (84 to 112 atoms): 113 to 236 s each on 16 vCPUs (AMD EPYC, Intel Xeon)."]}